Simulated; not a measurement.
{"material": "Ru in Cu at 600 K", "family": "solutes at the grain boundaries of a chip's metals", "design": {"metal": "Cu", "solute": "Ru", "kelvin": 600}, "subject": "A solute's segregation to high-angle grain boundaries of a metal", "method": "The DFT code: r²SCAN with PAW at 420 eV and Gaussian smearing of 0.2 eV, extrapolated to none, with spin where the host is Ni, and a starting spin on solutes that may keep one. One solute lies in a cube of 108 atoms, or at one of three high-angle boundaries in a periodic bicrystal of 88 to 100. The learned potential PET-OMat (or PET-MAD, for O and F in Ni) picks up to four sites at each, and DFT relaxes them. The boundaries' widths, the harmonic vibrations and the thermal expansion come from such a potential. White and Coghlan's isotherm combines the sites. Each energy is corrected, from DFT's stress, for the strain that the cell would release if the grain could swell or the boundary widen. The boundary's stiffness is the potential's.", "check_against_measurements": {"summary": "Fourteen pairs, eleven in Cu or Ni and one each in Al, Pt and Nb, were compared with tracer diffusion, Auger spectra, microanalysis and boundary energies (among them Divinski and co-workers' on Ag, Bi, Ge and Ni in Cu), whose methods can differ by 0.3 eV, and by 0.9 for Fe in Cu. The change between two solutes, which was tested only in Cu and Ni, was 0.28 eV off, against 0.46 for predicting no change (in Cu alone, 0.27 against 0.34), with 17 of 18 large changes in the right direction, and our values were on average 0.2 eV too strong, and up to 0.5, or 0.7 for Co in Nb, a metal that isn't offered because one of our boundaries in it is unsound. The measured values were about 0.6 of ours, so the error grows with the strength, and none stronger than −1.1 eV was checked outside Fe. In Fe, which isn't offered, ten pairs did worse than predicting no change (0.55 against 0.35). Six more pairs, whose measurements are probably only bounds, came out 0.2 to 0.7 eV stronger than those, and nothing checks a solute in Ag, the deepest site or the added volume. The clean boundaries' energies, which the reports print, failed a check against hot metals (0.92 J/m² in Cu, against 0.63).", "properties": {"free energy of segregation to the boundaries": {"bar": "missed, with an error in a change of 0.28 eV on the fourteen pairs that we picked after seeing the measurements and before calculating, which is just at the bar and beats the 0.46 of predicting no change, and of 0.47 eV, with 12 of 18 large changes in the right direction, under the rules as first written, where predicting no change gives 0.39", "least_change_taken_as_resolved": "0.55 eV"}}, "failed": {"a clean boundary's energy": "an error in a change of 0.60 in the logarithm, against a bar of 0.30 and 0.50 for predicting no change"}}, "limits": "Three ordered boundaries stand for a polycrystal's. The sites fill independently, so solutes neither attract nor repel one another, beyond their own images 7 to 10 Å away. Whether the solute would dissolve or precipitate isn't tested. A site is set aside if the boundary rebuilds around it and stays so without the solute. In the small cell one grain can slide about 1 Å towards a solute. Such sites are kept, and their number is rough. A solute with no preference comes out near −0.05 eV, since the sites that are counted can make several monolayers. A solute with spin starts from one state in each cell, and no lower one is sought. In test cells of non-magnetic metals, of which only Cu's had a grain boundary, other starts lowered none by more than 0.13 eV, except Co in Au (0.7 eV).", "values": [{"property": "volume that one dissolved atom adds", "value": 3.059, "unit": "Å³"}, {"property": "free energy of segregation to the boundaries", "value": -0.176, "unit": "eV"}, {"property": "segregation energy at the deepest site that was calculated", "value": -0.251, "unit": "eV"}], "free_energy_of_segregation_eV_by_kelvin": {"400": -0.176, "500": -0.175, "600": -0.176, "700": -0.177, "800": -0.179, "900": -0.182}, "report": "Cu is fcc here, with a = 3.577 Å and a bulk modulus of 163 GPa.\nIn the grain, Ru (in place of one Cu, 12 neighbours at 2.55 Å and the next at 3.58) changes the volume by +3.06 Å³, or +27% of one Cu atom's. The learned potential PET-OMat relaxed that cell, and r²SCAN's forces on it were too small to ask for a further step.\nThe energy to move one Ru from the grain to each site, without vibrations, so that a negative one attracts it. The learned potential PET-OMat picked and first relaxed these sites, and r²SCAN in the DFT code relaxed them further wherever its forces asked for that. A site's number names a place in that clean boundary, and is the same for every solute in this metal. Its count can take in other sites that are nearly alike.\n  Σ5(210) tilt, clean 1.04 J/m² at 0 K:\n    -0.25 eV, counted as 7.0 sites/nm² (in place of one Cu, 0.0 Å from site 3, 12 neighbours at 2.61–2.70 Å and the next at 3.51, +0.6 µB)\n    -0.17 eV, counted as 14.0 sites/nm² (in place of one Cu, 0.1 Å from site 2, 11 neighbours at 2.49–2.66 Å and the next at 3.23)\n    -0.16 eV, counted as 14.0 sites/nm² (in place of one Cu, 0.0 Å from site 5, with like sites only 2.50 Å apart, 12 neighbours at 2.46–2.62 Å and the next at 3.52)\n  Σ9(221) tilt, clean 0.86 J/m² at 0 K:\n    -0.02 eV, counted as 15.6 sites/nm² (in place of one Cu, 0.0 Å from site 11, with like sites only 2.51 Å apart, 12 neighbours at 2.54–2.59 Å and the next at 3.54)\n    -0.01 eV, counted as 10.4 sites/nm² (in place of one Cu, 0.1 Å from site 5, with like sites only 2.53 Å apart, 12 neighbours at 2.52–2.98 Å and the next at 3.43)\n    +0.02 eV, counted as 5.2 sites/nm² (in place of one Cu, 0.0 Å from site 10, with like sites only 2.53 Å apart, 12 neighbours at 2.48–2.58 Å and the next at 3.51)\n    Sites set aside, since the metal stayed rebuilt in the potential once the solute was gone: 1.\n  Σ5(100) twist, clean 0.87 J/m² at 0 K:\n    -0.21 eV, counted as 6.3 sites/nm² (in place of one Cu, 0.0 Å from site 2, 12 neighbours at 2.63–2.65 Å and the next at 3.52, +0.9 µB)\n    -0.17 eV, counted as 25.0 sites/nm² (in place of one Cu, 0.0 Å from site 3, with like sites only 2.49 Å apart, 12 neighbours at 2.52–2.64 Å and the next at 3.51)\n    -0.12 eV, counted as 6.3 sites/nm² (in place of one Cu, 0.0 Å from site 4, 12 neighbours at 2.54–2.57 Å and the next at 3.48)\nTo the three boundaries together, at 600 K and a quarter of a monolayer, the free energy of segregation is -0.18 eV. It would be -0.20 without the vibrations and thermal expansion, which are the learned potential's, on the structures that it relaxed.", "cells": [{"cell": "clean grain", "dft_version": "0.2.0", "k_mesh": [6, 6, 6], "energy_eV": -716173.368090774, "stress_GPa": [[-0.0239, 0.0, -0.0], [0.0, -0.0239, -0.0], [-0.0, -0.0, -0.0239]], "total_site_moment_bohr_magnetons": 0.0, "start_made_by": "the ideal lattice", "start_angstrom": {"symbols": ["Cu", "Cu", "Cu", "Cu", "Cu", "Cu", "Cu", "Cu", "Cu", "Cu", "Cu", "Cu", "Cu", "Cu", "Cu", "Cu", "Cu", "Cu", "Cu", "Cu", "Cu", "Cu", "Cu", "Cu", "Cu", "Cu", "Cu", "Cu", "Cu", "Cu", "Cu", "Cu", "Cu", "Cu", "Cu", "Cu", "Cu", "Cu", "Cu", "Cu", "Cu", "Cu", "Cu", "Cu", "Cu", "Cu", "Cu", "Cu", "Cu", "Cu", "Cu", "Cu", "Cu", "Cu", "Cu", "Cu", "Cu", "Cu", "Cu", "Cu", "Cu", "Cu", "Cu", "Cu", "Cu", "Cu", "Cu", "Cu", "Cu", "Cu", "Cu", "Cu", "Cu", "Cu", "Cu", "Cu", "Cu", "Cu", "Cu", "Cu", "Cu", "Cu", "Cu", "Cu", "Cu", "Cu", "Cu", "Cu", "Cu", "Cu", "Cu", "Cu", "Cu", "Cu", "Cu", "Cu", "Cu", "Cu", "Cu", "Cu", "Cu", "Cu", "Cu", "Cu", "Cu", "Cu", "Cu", "Cu"], "cell": [[10.7304, 0.0, 0.0], [0.0, 10.7304, 0.0], [0.0, 0.0, 10.7304]], "positions": [[0.0, 0.0, 0.0], [0.0, 1.7884, 1.7884], [1.7884, 0.0, 1.7884], [1.7884, 1.7884, 0.0], [0.0, 0.0, 3.5768], [0.0, 1.7884, 5.3652], [1.7884, 0.0, 5.3652], [1.7884, 1.7884, 3.5768], [0.0, 0.0, 7.1536], [0.0, 1.7884, 8.942], [1.7884, 0.0, 8.942], [1.7884, 1.7884, 7.1536], [0.0, 3.5768, 0.0], [0.0, 5.3652, 1.7884], [1.7884, 3.5768, 1.7884], [1.7884, 5.3652, 0.0], [0.0, 3.5768, 3.5768], [0.0, 5.3652, 5.3652], [1.7884, 3.5768, 5.3652], [1.7884, 5.3652, 3.5768], [0.0, 3.5768, 7.1536], [0.0, 5.3652, 8.942], [1.7884, 3.5768, 8.942], [1.7884, 5.3652, 7.1536], [0.0, 7.1536, 0.0], [0.0, 8.942, 1.7884], [1.7884, 7.1536, 1.7884], [1.7884, 8.942, 0.0], [0.0, 7.1536, 3.5768], [0.0, 8.942, 5.3652], [1.7884, 7.1536, 5.3652], [1.7884, 8.942, 3.5768], [0.0, 7.1536, 7.1536], [0.0, 8.942, 8.942], [1.7884, 7.1536, 8.942], [1.7884, 8.942, 7.1536], [3.5768, 0.0, 0.0], [3.5768, 1.7884, 1.7884], [5.3652, 0.0, 1.7884], [5.3652, 1.7884, 0.0], [3.5768, 0.0, 3.5768], [3.5768, 1.7884, 5.3652], [5.3652, 0.0, 5.3652], [5.3652, 1.7884, 3.5768], [3.5768, 0.0, 7.1536], [3.5768, 1.7884, 8.942], [5.3652, 0.0, 8.942], [5.3652, 1.7884, 7.1536], [3.5768, 3.5768, 0.0], [3.5768, 5.3652, 1.7884], [5.3652, 3.5768, 1.7884], [5.3652, 5.3652, 0.0], [3.5768, 3.5768, 3.5768], [3.5768, 5.3652, 5.3652], [5.3652, 3.5768, 5.3652], [5.3652, 5.3652, 3.5768], [3.5768, 3.5768, 7.1536], [3.5768, 5.3652, 8.942], [5.3652, 3.5768, 8.942], [5.3652, 5.3652, 7.1536], [3.5768, 7.1536, 0.0], [3.5768, 8.942, 1.7884], [5.3652, 7.1536, 1.7884], [5.3652, 8.942, 0.0], [3.5768, 7.1536, 3.5768], [3.5768, 8.942, 5.3652], [5.3652, 7.1536, 5.3652], [5.3652, 8.942, 3.5768], [3.5768, 7.1536, 7.1536], [3.5768, 8.942, 8.942], [5.3652, 7.1536, 8.942], [5.3652, 8.942, 7.1536], [7.1536, 0.0, 0.0], [7.1536, 1.7884, 1.7884], [8.942, 0.0, 1.7884], [8.942, 1.7884, 0.0], [7.1536, 0.0, 3.5768], [7.1536, 1.7884, 5.3652], [8.942, 0.0, 5.3652], [8.942, 1.7884, 3.5768], [7.1536, 0.0, 7.1536], [7.1536, 1.7884, 8.942], [8.942, 0.0, 8.942], [8.942, 1.7884, 7.1536], [7.1536, 3.5768, 0.0], [7.1536, 5.3652, 1.7884], [8.942, 3.5768, 1.7884], [8.942, 5.3652, 0.0], [7.1536, 3.5768, 3.5768], [7.1536, 5.3652, 5.3652], [8.942, 3.5768, 5.3652], [8.942, 5.3652, 3.5768], [7.1536, 3.5768, 7.1536], [7.1536, 5.3652, 8.942], [8.942, 3.5768, 8.942], [8.942, 5.3652, 7.1536], [7.1536, 7.1536, 0.0], [7.1536, 8.942, 1.7884], [8.942, 7.1536, 1.7884], [8.942, 8.942, 0.0], [7.1536, 7.1536, 3.5768], [7.1536, 8.942, 5.3652], [8.942, 7.1536, 5.3652], [8.942, 8.942, 3.5768], [7.1536, 7.1536, 7.1536], [7.1536, 8.942, 8.942], [8.942, 7.1536, 8.942], [8.942, 8.942, 7.1536]]}, "relaxed_by_dft_angstrom": {"symbols": ["Cu", "Cu", "Cu", "Cu", "Cu", "Cu", "Cu", "Cu", "Cu", "Cu", "Cu", "Cu", "Cu", "Cu", "Cu", "Cu", "Cu", "Cu", "Cu", "Cu", "Cu", "Cu", "Cu", "Cu", "Cu", "Cu", "Cu", "Cu", "Cu", "Cu", "Cu", "Cu", "Cu", "Cu", "Cu", "Cu", "Cu", "Cu", "Cu", "Cu", "Cu", "Cu", "Cu", "Cu", "Cu", "Cu", "Cu", "Cu", "Cu", "Cu", "Cu", "Cu", "Cu", "Cu", "Cu", "Cu", "Cu", "Cu", "Cu", "Cu", "Cu", "Cu", "Cu", "Cu", "Cu", "Cu", "Cu", "Cu", "Cu", "Cu", "Cu", "Cu", "Cu", "Cu", "Cu", "Cu", "Cu", "Cu", "Cu", "Cu", "Cu", "Cu", "Cu", "Cu", "Cu", "Cu", "Cu", "Cu", "Cu", "Cu", "Cu", "Cu", "Cu", "Cu", "Cu", "Cu", "Cu", "Cu", "Cu", "Cu", "Cu", "Cu", "Cu", "Cu", "Cu", "Cu", "Cu", "Cu"], "cell": [[10.7304, 0.0, 0.0], [0.0, 10.7304, 0.0], [0.0, 0.0, 10.7304]], "positions": [[-0.0, -0.0, -0.0], [-0.0, 1.7884, 1.7884], [1.7884, -0.0, 1.7884], [1.7884, 1.7884, -0.0], [-0.0, -0.0, 3.5768], [-0.0, 1.7884, 5.3652], [1.7884, -0.0, 5.3652], [1.7884, 1.7884, 3.5768], [-0.0, -0.0, 7.1536], [-0.0, 1.7884, 8.942], [1.7884, -0.0, 8.942], [1.7884, 1.7884, 7.1536], [-0.0, 3.5768, -0.0], [-0.0, 5.3652, 1.7884], [1.7884, 3.5768, 1.7884], [1.7884, 5.3652, -0.0], [-0.0, 3.5768, 3.5768], [-0.0, 5.3652, 5.3652], [1.7884, 3.5768, 5.3652], [1.7884, 5.3652, 3.5768], [-0.0, 3.5768, 7.1536], [-0.0, 5.3652, 8.942], [1.7884, 3.5768, 8.942], [1.7884, 5.3652, 7.1536], [-0.0, 7.1536, -0.0], [-0.0, 8.942, 1.7884], [1.7884, 7.1536, 1.7884], [1.7884, 8.942, -0.0], [-0.0, 7.1536, 3.5768], [-0.0, 8.942, 5.3652], [1.7884, 7.1536, 5.3652], [1.7884, 8.942, 3.5768], [-0.0, 7.1536, 7.1536], [-0.0, 8.942, 8.942], [1.7884, 7.1536, 8.942], [1.7884, 8.942, 7.1536], [3.5768, -0.0, -0.0], [3.5768, 1.7884, 1.7884], [5.3652, -0.0, 1.7884], [5.3652, 1.7884, -0.0], [3.5768, -0.0, 3.5768], [3.5768, 1.7884, 5.3652], [5.3652, -0.0, 5.3652], [5.3652, 1.7884, 3.5768], [3.5768, -0.0, 7.1536], [3.5768, 1.7884, 8.942], [5.3652, -0.0, 8.942], [5.3652, 1.7884, 7.1536], [3.5768, 3.5768, -0.0], [3.5768, 5.3652, 1.7884], [5.3652, 3.5768, 1.7884], [5.3652, 5.3652, -0.0], [3.5768, 3.5768, 3.5768], [3.5768, 5.3652, 5.3652], [5.3652, 3.5768, 5.3652], [5.3652, 5.3652, 3.5768], [3.5768, 3.5768, 7.1536], [3.5768, 5.3652, 8.942], [5.3652, 3.5768, 8.942], [5.3652, 5.3652, 7.1536], [3.5768, 7.1536, -0.0], [3.5768, 8.942, 1.7884], [5.3652, 7.1536, 1.7884], [5.3652, 8.942, -0.0], [3.5768, 7.1536, 3.5768], [3.5768, 8.942, 5.3652], [5.3652, 7.1536, 5.3652], [5.3652, 8.942, 3.5768], [3.5768, 7.1536, 7.1536], [3.5768, 8.942, 8.942], [5.3652, 7.1536, 8.942], [5.3652, 8.942, 7.1536], [7.1536, -0.0, -0.0], [7.1536, 1.7884, 1.7884], [8.942, -0.0, 1.7884], [8.942, 1.7884, -0.0], [7.1536, -0.0, 3.5768], [7.1536, 1.7884, 5.3652], [8.942, -0.0, 5.3652], [8.942, 1.7884, 3.5768], [7.1536, -0.0, 7.1536], [7.1536, 1.7884, 8.942], [8.942, -0.0, 8.942], [8.942, 1.7884, 7.1536], [7.1536, 3.5768, -0.0], [7.1536, 5.3652, 1.7884], [8.942, 3.5768, 1.7884], [8.942, 5.3652, -0.0], [7.1536, 3.5768, 3.5768], [7.1536, 5.3652, 5.3652], [8.942, 3.5768, 5.3652], [8.942, 5.3652, 3.5768], [7.1536, 3.5768, 7.1536], [7.1536, 5.3652, 8.942], [8.942, 3.5768, 8.942], [8.942, 5.3652, 7.1536], [7.1536, 7.1536, -0.0], [7.1536, 8.942, 1.7884], [8.942, 7.1536, 1.7884], [8.942, 8.942, -0.0], [7.1536, 7.1536, 3.5768], [7.1536, 8.942, 5.3652], [8.942, 7.1536, 5.3652], [8.942, 8.942, 3.5768], [7.1536, 7.1536, 7.1536], [7.1536, 8.942, 8.942], [8.942, 7.1536, 8.942], [8.942, 8.942, 7.1536]]}}, {"cell": "grain with one Ru", "site": "in place of one Cu, 12 neighbours at 2.55 Å and the next at 3.58", "energy_from_the_grain_eV": 0.0, "dft_version": "0.2.0", "k_mesh": [6, 6, 6], "energy_eV": -715431.8083765473, "stress_GPa": [[-0.428, -0.0, 0.0], [-0.0, -0.428, -0.0], [0.0, -0.0, -0.428]], "total_site_moment_bohr_magnetons": -0.0, "start_made_by": "relaxation in the learned potential PET-OMat", "start_angstrom": {"symbols": ["Ru", "Cu", "Cu", "Cu", "Cu", "Cu", "Cu", "Cu", "Cu", "Cu", "Cu", "Cu", "Cu", "Cu", "Cu", "Cu", "Cu", "Cu", "Cu", "Cu", "Cu", "Cu", "Cu", "Cu", "Cu", "Cu", "Cu", "Cu", "Cu", "Cu", "Cu", "Cu", "Cu", "Cu", "Cu", "Cu", "Cu", "Cu", "Cu", "Cu", "Cu", "Cu", "Cu", "Cu", "Cu", "Cu", "Cu", "Cu", "Cu", "Cu", "Cu", "Cu", "Cu", "Cu", "Cu", "Cu", "Cu", "Cu", "Cu", "Cu", "Cu", "Cu", "Cu", "Cu", "Cu", "Cu", "Cu", "Cu", "Cu", "Cu", "Cu", "Cu", "Cu", "Cu", "Cu", "Cu", "Cu", "Cu", "Cu", "Cu", "Cu", "Cu", "Cu", "Cu", "Cu", "Cu", "Cu", "Cu", "Cu", "Cu", "Cu", "Cu", "Cu", "Cu", "Cu", "Cu", "Cu", "Cu", "Cu", "Cu", "Cu", "Cu", "Cu", "Cu", "Cu", "Cu", "Cu", "Cu"], "cell": [[10.7304, 0.0, 0.0], [0.0, 10.7304, 0.0], [0.0, 0.0, 10.7304]], "positions": [[0.001142, 0.002503, 0.005775], [0.001142, 1.808971, 1.812243], [1.80761, 0.002503, 1.812243], [1.80761, 1.808971, 0.005775], [0.001142, 0.002503, 3.585106], [0.001142, 1.792177, 5.370975], [1.790816, 0.002503, 5.370975], [1.793292, 1.794653, 3.589181], [0.001142, 0.002503, 7.156844], [0.001142, 1.808971, 8.929707], [1.80761, 0.002503, 8.929707], [1.793292, 1.794653, 7.152769], [0.001142, 3.581834, 0.005775], [0.001142, 5.367703, 1.795449], [1.793292, 3.58591, 1.797925], [1.790816, 5.367703, 0.005775], [0.001142, 3.583932, 3.587204], [0.001142, 5.367703, 5.370975], [1.791106, 3.58192, 5.370975], [1.791106, 5.367703, 3.585192], [0.001142, 3.583932, 7.154747], [0.001142, 5.367703, 8.946501], [1.793292, 3.58591, 8.944025], [1.791106, 5.367703, 7.156758], [0.001142, 7.153572, 0.005775], [0.001142, 8.926435, 1.812243], [1.793292, 7.149497, 1.797925], [1.80761, 8.926435, 0.005775], [0.001142, 7.151475, 3.587204], [0.001142, 8.943229, 5.370975], [1.791106, 7.153486, 5.370975], [1.793292, 8.940753, 3.589181], [0.001142, 7.151475, 7.154747], [0.001142, 8.926435, 8.929707], [1.793292, 7.149497, 8.944025], [1.793292, 8.940753, 7.152769], [3.580472, 0.002503, 0.005775], [3.584548, 1.794653, 1.797925], [5.366342, 0.002503, 1.795449], [5.366342, 1.792177, 0.005775], [3.58257, 0.002503, 3.587204], [3.580559, 1.792468, 5.370975], [5.366342, 0.002503, 5.370975], [5.366342, 1.792468, 3.585192], [3.58257, 0.002503, 7.154747], [3.584548, 1.794653, 8.944025], [5.366342, 0.002503, 8.946501], [5.366342, 1.792468, 7.156758], [3.58257, 3.583932, 0.005775], [3.580559, 5.367703, 1.79574], [5.366342, 3.58192, 1.79574], [5.366342, 5.367703, 0.005775], [3.580195, 3.581557, 3.584829], [3.579483, 5.367703, 5.370975], [5.366342, 3.580844, 5.370975], [5.366342, 5.367703, 3.584116], [3.580195, 3.581557, 7.157121], [3.580559, 5.367703, 8.94621], [5.366342, 3.58192, 8.94621], [5.366342, 5.367703, 7.157834], [3.58257, 7.151475, 0.005775], [3.584548, 8.940753, 1.797925], [5.366342, 7.153486, 1.79574], [5.366342, 8.943229, 0.005775], [3.580195, 7.153849, 3.584829], [3.580559, 8.942938, 5.370975], [5.366342, 7.154562, 5.370975], [5.366342, 8.942938, 3.585192], [3.580195, 7.153849, 7.157121], [3.584548, 8.940753, 8.944025], [5.366342, 7.153486, 8.94621], [5.366342, 8.942938, 7.156758], [7.152211, 0.002503, 0.005775], [7.148135, 1.794653, 1.797925], [8.925073, 0.002503, 1.812243], [8.925073, 1.808971, 0.005775], [7.150113, 0.002503, 3.587204], [7.152124, 1.792468, 5.370975], [8.941867, 0.002503, 5.370975], [8.939391, 1.794653, 3.589181], [7.150113, 0.002503, 7.154747], [7.148135, 1.794653, 8.944025], [8.925073, 0.002503, 8.929707], [8.939391, 1.794653, 7.152769], [7.150113, 3.583932, 0.005775], [7.152124, 5.367703, 1.79574], [8.939391, 3.58591, 1.797925], [8.941867, 5.367703, 0.005775], [7.152488, 3.581557, 3.584829], [7.153201, 5.367703, 5.370975], [8.941577, 3.58192, 5.370975], [8.941577, 5.367703, 3.585192], [7.152488, 3.581557, 7.157121], [7.152124, 5.367703, 8.94621], [8.939391, 3.58591, 8.944025], [8.941577, 5.367703, 7.156758], [7.150113, 7.151475, 0.005775], [7.148135, 8.940753, 1.797925], [8.939391, 7.149497, 1.797925], [8.925073, 8.926435, 0.005775], [7.152488, 7.153849, 3.584829], [7.152124, 8.942938, 5.370975], [8.941577, 7.153486, 5.370975], [8.939391, 8.940753, 3.589181], [7.152488, 7.153849, 7.157121], [7.148135, 8.940753, 8.944025], [8.939391, 7.149497, 8.944025], [8.939391, 8.940753, 7.152769]]}, "relaxed_by_dft_angstrom": {"symbols": ["Ru", "Cu", "Cu", "Cu", "Cu", "Cu", "Cu", "Cu", "Cu", "Cu", "Cu", "Cu", "Cu", "Cu", "Cu", "Cu", "Cu", "Cu", "Cu", "Cu", "Cu", "Cu", "Cu", "Cu", "Cu", "Cu", "Cu", "Cu", "Cu", "Cu", "Cu", "Cu", "Cu", "Cu", "Cu", "Cu", "Cu", "Cu", "Cu", "Cu", "Cu", "Cu", "Cu", "Cu", "Cu", "Cu", "Cu", "Cu", "Cu", "Cu", "Cu", "Cu", "Cu", "Cu", "Cu", "Cu", "Cu", "Cu", "Cu", "Cu", "Cu", "Cu", "Cu", "Cu", "Cu", "Cu", "Cu", "Cu", "Cu", "Cu", "Cu", "Cu", "Cu", "Cu", "Cu", "Cu", "Cu", "Cu", "Cu", "Cu", "Cu", "Cu", "Cu", "Cu", "Cu", "Cu", "Cu", "Cu", "Cu", "Cu", "Cu", "Cu", "Cu", "Cu", "Cu", "Cu", "Cu", "Cu", "Cu", "Cu", "Cu", "Cu", "Cu", "Cu", "Cu", "Cu", "Cu", "Cu"], "cell": [[10.7304, 0.0, 0.0], [0.0, 10.7304, 0.0], [0.0, 0.0, 10.7304]], "positions": [[0.001142, 0.002503, 0.005775], [0.001142, 1.808971, 1.812243], [1.80761, 0.002503, 1.812243], [1.80761, 1.808971, 0.005775], [0.001142, 0.002503, 3.585106], [0.001142, 1.792177, 5.370975], [1.790816, 0.002503, 5.370975], [1.793292, 1.794653, 3.589181], [0.001142, 0.002503, 7.156844], [0.001142, 1.808971, 8.929707], [1.80761, 0.002503, 8.929707], [1.793292, 1.794653, 7.152769], [0.001142, 3.581834, 0.005775], [0.001142, 5.367703, 1.795449], [1.793292, 3.585909, 1.797925], [1.790816, 5.367703, 0.005775], [0.001142, 3.583932, 3.587204], [0.001142, 5.367703, 5.370975], [1.791107, 3.58192, 5.370975], [1.791107, 5.367703, 3.585192], [0.001142, 3.583932, 7.154747], [0.001142, 5.367703, 8.946501], [1.793292, 3.585909, 8.944025], [1.791107, 5.367703, 7.156758], [0.001142, 7.153572, 0.005775], [0.001142, 8.926435, 1.812243], [1.793292, 7.149497, 1.797925], [1.80761, 8.926435, 0.005775], [0.001142, 7.151475, 3.587204], [0.001142, 8.943229, 5.370975], [1.791107, 7.153486, 5.370975], [1.793292, 8.940753, 3.589181], [0.001142, 7.151475, 7.154747], [0.001142, 8.926435, 8.929707], [1.793292, 7.149497, 8.944025], [1.793292, 8.940753, 7.152769], [3.580473, 0.002503, 0.005775], [3.584548, 1.794653, 1.797925], [5.366342, 0.002503, 1.795449], [5.366342, 1.792177, 0.005775], [3.58257, 0.002503, 3.587204], [3.580559, 1.792468, 5.370975], [5.366342, 0.002503, 5.370975], [5.366342, 1.792468, 3.585192], [3.58257, 0.002503, 7.154747], [3.584548, 1.794653, 8.944025], [5.366342, 0.002503, 8.946501], [5.366342, 1.792468, 7.156758], [3.58257, 3.583932, 0.005775], [3.580559, 5.367703, 1.79574], [5.366342, 3.58192, 1.79574], [5.366342, 5.367703, 0.005775], [3.580196, 3.581557, 3.584829], [3.579483, 5.367703, 5.370975], [5.366342, 3.580844, 5.370975], [5.366342, 5.367703, 3.584116], [3.580196, 3.581557, 7.157121], [3.580559, 5.367703, 8.94621], [5.366342, 3.58192, 8.94621], [5.366342, 5.367703, 7.157834], [3.58257, 7.151475, 0.005775], [3.584548, 8.940753, 1.797925], [5.366342, 7.153486, 1.79574], [5.366342, 8.943229, 0.005775], [3.580196, 7.153849, 3.584829], [3.580559, 8.942938, 5.370975], [5.366342, 7.154562, 5.370975], [5.366342, 8.942938, 3.585192], [3.580196, 7.153849, 7.157121], [3.584548, 8.940753, 8.944025], [5.366342, 7.153486, 8.94621], [5.366342, 8.942938, 7.156758], [7.152211, 0.002503, 0.005775], [7.148135, 1.794653, 1.797925], [8.925074, 0.002503, 1.812243], [8.925074, 1.808971, 0.005775], [7.150113, 0.002503, 3.587204], [7.152125, 1.792468, 5.370975], [8.941868, 0.002503, 5.370975], [8.939392, 1.794653, 3.589181], [7.150113, 0.002503, 7.154747], [7.148135, 1.794653, 8.944025], [8.925074, 0.002503, 8.929707], [8.939392, 1.794653, 7.152769], [7.150113, 3.583932, 0.005775], [7.152125, 5.367703, 1.79574], [8.939392, 3.585909, 1.797925], [8.941868, 5.367703, 0.005775], [7.152488, 3.581557, 3.584829], [7.153201, 5.367703, 5.370975], [8.941577, 3.58192, 5.370975], [8.941577, 5.367703, 3.585192], [7.152488, 3.581557, 7.157121], [7.152125, 5.367703, 8.94621], [8.939392, 3.585909, 8.944025], [8.941577, 5.367703, 7.156758], [7.150113, 7.151475, 0.005775], [7.148135, 8.940753, 1.797925], [8.939392, 7.149497, 1.797925], [8.925074, 8.926435, 0.005775], [7.152488, 7.153849, 3.584829], [7.152125, 8.942938, 5.370975], [8.941577, 7.153486, 5.370975], [8.939392, 8.940753, 3.589181], [7.152488, 7.153849, 7.157121], [7.148135, 8.940753, 8.944025], [8.939392, 7.149497, 8.944025], [8.939392, 8.940753, 7.152769]]}}, {"cell": "clean Σ5(210) tilt boundary", "dft_version": "0.2.0", "k_mesh": [5, 4, 2], "energy_eV": -583541.2245810655, "stress_GPa": [[1.6863, 0.0022, -0.0422], [0.0022, 2.2322, -0.0148], [-0.0422, -0.0148, 0.4077]], "total_site_moment_bohr_magnetons": 0.0, "start_made_by": "relaxation in the learned potential PET-OMat", "start_angstrom": {"symbols": ["Cu", "Cu", "Cu", "Cu", "Cu", "Cu", "Cu", "Cu", "Cu", "Cu", "Cu", "Cu", "Cu", "Cu", "Cu", "Cu", "Cu", "Cu", "Cu", "Cu", "Cu", "Cu", "Cu", "Cu", "Cu", "Cu", "Cu", "Cu", "Cu", "Cu", "Cu", "Cu", "Cu", "Cu", "Cu", "Cu", "Cu", "Cu", "Cu", "Cu", "Cu", "Cu", "Cu", "Cu", "Cu", "Cu", "Cu", "Cu", "Cu", "Cu", "Cu", "Cu", "Cu", "Cu", "Cu", "Cu", "Cu", "Cu", "Cu", "Cu", "Cu", "Cu", "Cu", "Cu", "Cu", "Cu", "Cu", "Cu", "Cu", "Cu", "Cu", "Cu", "Cu", "Cu", "Cu", "Cu", "Cu", "Cu", "Cu", "Cu", "Cu", "Cu", "Cu", "Cu", "Cu", "Cu", "Cu", "Cu"], "cell": [[7.1536, 0.0, 0.0], [0.0, 7.997968, -0.0], [1.758593, 0.866447, 18.300013]], "positions": [[3.562939, 0.94351, 14.136372], [5.345896, 2.512504, 15.267033], [3.558247, 4.099285, 15.811182], [3.557075, 1.659672, 16.693875], [5.344671, 3.305756, 17.542357], [7.162472, 0.019972, 0.011272], [1.796867, 1.599619, 0.7802], [3.584463, 3.245703, 1.628682], [3.583291, 0.806091, 2.511375], [1.795642, 2.392871, 3.055524], [1.790199, 7.960849, 4.186185], [5.35631, 2.478692, 12.999108], [3.5673, 4.066663, 12.468196], [3.568505, 1.630725, 11.571535], [5.35801, 3.269943, 10.727348], [1.781552, 0.850951, 9.980081], [3.570769, 2.452688, 9.161279], [5.359986, 4.054424, 8.342476], [1.783528, 1.635432, 7.595209], [3.573033, 3.27465, 6.751022], [3.574239, 0.838712, 5.854361], [1.785228, 2.426683, 5.32345], [5.351339, 4.942494, 14.136372], [7.134296, 6.511488, 15.267033], [5.346647, 8.098268, 15.811182], [5.345475, 5.658656, 16.693875], [7.133071, 7.30474, 17.542357], [1.797272, 4.018956, 0.011272], [3.585267, 5.598603, 0.7802], [5.372863, 7.244687, 1.628682], [5.371691, 4.805074, 2.511375], [3.584042, 6.391855, 3.055524], [3.578599, 3.961865, 4.186185], [7.14471, 6.477676, 12.999108], [5.3557, 8.065647, 12.468196], [5.356905, 5.629709, 11.571535], [7.14641, 7.268927, 10.727348], [3.569952, 4.849935, 9.980081], [5.359169, 6.451671, 9.161279], [7.148386, 8.053408, 8.342476], [3.571928, 5.634416, 7.595209], [5.361433, 7.273634, 6.751022], [5.362639, 4.837696, 5.854361], [3.573628, 6.425667, 5.32345], [7.139739, 0.94351, 14.136372], [1.769096, 2.512504, 15.267033], [7.135047, 4.099285, 15.811182], [7.133875, 1.659672, 16.693875], [1.767871, 3.305756, 17.542357], [3.585672, 0.019972, 0.011272], [5.373667, 1.599619, 0.7802], [7.161263, 3.245703, 1.628682], [7.160091, 0.806091, 2.511375], [5.372442, 2.392871, 3.055524], [5.366999, 7.960849, 4.186185], [1.77951, 2.478692, 12.999108], [7.1441, 4.066663, 12.468196], [7.145305, 1.630725, 11.571535], [1.78121, 3.269943, 10.727348], [5.358352, 0.850951, 9.980081], [7.147569, 2.452688, 9.161279], [1.783186, 4.054424, 8.342476], [5.360328, 1.635432, 7.595209], [7.149833, 3.27465, 6.751022], [7.151039, 0.838712, 5.854361], [5.362028, 2.426683, 5.32345], [1.774539, 4.942494, 14.136372], [3.557496, 6.511488, 15.267033], [1.769847, 8.098268, 15.811182], [1.768675, 5.658656, 16.693875], [3.556271, 7.30474, 17.542357], [5.374072, 4.018956, 0.011272], [7.162067, 5.598603, 0.7802], [1.796063, 7.244687, 1.628682], [1.794891, 4.805074, 2.511375], [7.160842, 6.391855, 3.055524], [7.155399, 3.961865, 4.186185], [3.56791, 6.477676, 12.999108], [1.7789, 8.065647, 12.468196], [1.780105, 5.629709, 11.571535], [3.56961, 7.268927, 10.727348], [7.146752, 4.849935, 9.980081], [1.782369, 6.451671, 9.161279], [3.571586, 8.053408, 8.342476], [7.148728, 5.634416, 7.595209], [1.784633, 7.273634, 6.751022], [1.785839, 4.837696, 5.854361], [7.150428, 6.425667, 5.32345]]}, "relaxed_by_dft_angstrom": {"symbols": ["Cu", "Cu", "Cu", "Cu", "Cu", "Cu", "Cu", "Cu", "Cu", "Cu", "Cu", "Cu", "Cu", "Cu", "Cu", "Cu", "Cu", "Cu", "Cu", "Cu", "Cu", "Cu", "Cu", "Cu", "Cu", "Cu", "Cu", "Cu", "Cu", "Cu", "Cu", "Cu", "Cu", "Cu", "Cu", "Cu", "Cu", "Cu", "Cu", "Cu", "Cu", "Cu", "Cu", "Cu", "Cu", "Cu", "Cu", "Cu", "Cu", "Cu", "Cu", "Cu", "Cu", "Cu", "Cu", "Cu", "Cu", "Cu", "Cu", "Cu", "Cu", "Cu", "Cu", "Cu", "Cu", "Cu", "Cu", "Cu", "Cu", "Cu", "Cu", "Cu", "Cu", "Cu", "Cu", "Cu", "Cu", "Cu", "Cu", "Cu", "Cu", "Cu", "Cu", "Cu", "Cu", "Cu", "Cu", "Cu"], "cell": [[7.1536, 0.0, 0.0], [0.0, 7.997968, 0.0], [1.758593, 0.866447, 18.300013]], "positions": [[3.562939, 0.94351, 14.136372], [5.345896, 2.512504, 15.267033], [3.558247, 4.099284, 15.811182], [3.557075, 1.659672, 16.693875], [5.344671, 3.305756, 17.542357], [7.162473, 0.019972, 0.011272], [1.796867, 1.599619, 0.7802], [3.584463, 3.245703, 1.628682], [3.583291, 0.806091, 2.511375], [1.795642, 2.392871, 3.055524], [1.790199, 7.960849, 4.186185], [5.35631, 2.478692, 12.999108], [3.5673, 4.066663, 12.468196], [3.568505, 1.630725, 11.571535], [5.35801, 3.269943, 10.727348], [1.781552, 0.850951, 9.980081], [3.570769, 2.452687, 9.161279], [5.359986, 4.054424, 8.342476], [1.783528, 1.635432, 7.595209], [3.573033, 3.27465, 6.751022], [3.574239, 0.838712, 5.854361], [1.785228, 2.426683, 5.32345], [5.351339, 4.942494, 14.136372], [7.134296, 6.511488, 15.267033], [5.346647, 8.098268, 15.811182], [5.345475, 5.658656, 16.693875], [7.133071, 7.30474, 17.542357], [1.797273, 4.018956, 0.011272], [3.585267, 5.598603, 0.7802], [5.372863, 7.244687, 1.628682], [5.371691, 4.805075, 2.511375], [3.584042, 6.391855, 3.055524], [3.578599, 3.961865, 4.186185], [7.14471, 6.477676, 12.999108], [5.3557, 8.065647, 12.468196], [5.356905, 5.629709, 11.571535], [7.14641, 7.268927, 10.727348], [3.569952, 4.849935, 9.980081], [5.359169, 6.451672, 9.161279], [7.148386, 8.053408, 8.342476], [3.571928, 5.634416, 7.595209], [5.361433, 7.273634, 6.751022], [5.362639, 4.837696, 5.854361], [3.573628, 6.425667, 5.32345], [7.139739, 0.94351, 14.136372], [1.769096, 2.512504, 15.267033], [7.135047, 4.099284, 15.811182], [7.133875, 1.659672, 16.693875], [1.767871, 3.305756, 17.542357], [3.585673, 0.019972, 0.011272], [5.373667, 1.599619, 0.7802], [7.161263, 3.245703, 1.628682], [7.160091, 0.806091, 2.511375], [5.372442, 2.392871, 3.055524], [5.366999, 7.960849, 4.186185], [1.77951, 2.478692, 12.999108], [7.1441, 4.066663, 12.468196], [7.145305, 1.630725, 11.571535], [1.78121, 3.269943, 10.727348], [5.358352, 0.850951, 9.980081], [7.147569, 2.452687, 9.161279], [1.783186, 4.054424, 8.342476], [5.360328, 1.635432, 7.595209], [7.149833, 3.27465, 6.751022], [7.151039, 0.838712, 5.854361], [5.362028, 2.426683, 5.32345], [1.774539, 4.942494, 14.136372], [3.557496, 6.511488, 15.267033], [1.769847, 8.098268, 15.811182], [1.768675, 5.658656, 16.693875], [3.556271, 7.30474, 17.542357], [5.374073, 4.018956, 0.011272], [7.162067, 5.598603, 0.7802], [1.796063, 7.244687, 1.628682], [1.794891, 4.805075, 2.511375], [7.160842, 6.391855, 3.055524], [7.155399, 3.961865, 4.186185], [3.56791, 6.477676, 12.999108], [1.7789, 8.065647, 12.468196], [1.780105, 5.629709, 11.571535], [3.56961, 7.268927, 10.727348], [7.146752, 4.849935, 9.980081], [1.782369, 6.451672, 9.161279], [3.571586, 8.053408, 8.342476], [7.148728, 5.634416, 7.595209], [1.784633, 7.273634, 6.751022], [1.785839, 4.837696, 5.854361], [7.150428, 6.425667, 5.32345]]}}, {"cell": "Σ5(210) tilt boundary with one Ru", "site": "in place of one Cu, 0.0 Å from site 3, 12 neighbours at 2.61–2.70 Å and the next at 3.51, +0.6 µB", "energy_from_the_grain_eV": -0.251, "dft_version": "0.2.0", "k_mesh": [5, 4, 2], "energy_eV": -582799.9163311558, "stress_GPa": [[1.4498, -0.0036, -0.0505], [-0.0036, 2.1969, 0.0608], [-0.0505, 0.0608, -0.0313]], "total_site_moment_bohr_magnetons": 0.62, "start_made_by": "relaxation in the learned potential PET-OMat", "start_angstrom": {"symbols": ["Cu", "Cu", "Cu", "Cu", "Cu", "Cu", "Cu", "Cu", "Cu", "Cu", "Cu", "Cu", "Cu", "Cu", "Cu", "Cu", "Cu", "Cu", "Cu", "Cu", "Cu", "Cu", "Cu", "Cu", "Cu", "Cu", "Cu", "Cu", "Cu", "Cu", "Cu", "Cu", "Cu", "Cu", "Cu", "Cu", "Cu", "Cu", "Cu", "Cu", "Cu", "Cu", "Cu", "Cu", "Cu", "Cu", "Cu", "Cu", "Cu", "Cu", "Cu", "Cu", "Cu", "Cu", "Cu", "Cu", "Cu", "Cu", "Cu", "Cu", "Cu", "Cu", "Cu", "Cu", "Cu", "Cu", "Cu", "Cu", "Cu", "Cu", "Cu", "Cu", "Cu", "Cu", "Cu", "Cu", "Ru", "Cu", "Cu", "Cu", "Cu", "Cu", "Cu", "Cu", "Cu", "Cu", "Cu", "Cu"], "cell": [[7.1536, 0.0, 0.0], [0.0, 7.997968, 0.0], [1.758593, 0.866447, 18.300013]], "positions": [[3.565307, 0.943424, 14.14238], [5.34606, 2.506321, 15.271095], [3.558604, 4.095198, 15.804037], [3.55499, 1.661114, 16.699011], [5.344284, 3.305036, 17.538564], [7.161447, 0.023838, 0.020149], [1.793572, 1.602918, 0.78418], [3.583114, 3.239066, 1.616081], [3.581409, 0.816614, 2.502575], [1.799504, 2.406313, 3.060002], [1.799307, 7.97478, 4.191651], [5.357628, 2.481738, 13.005863], [3.566403, 4.06905, 12.478448], [3.568491, 1.631866, 11.581904], [5.359019, 3.271636, 10.739356], [1.780979, 0.853452, 9.989438], [3.571218, 2.452248, 9.17877], [5.359643, 4.055691, 8.362008], [1.782392, 1.636231, 7.605045], [3.573854, 3.264888, 6.776771], [3.575108, 0.844569, 5.876672], [1.795135, 2.433249, 5.33282], [5.35256, 4.942393, 14.138428], [7.133289, 6.51178, 15.271368], [5.345269, 8.095838, 15.82153], [5.345013, 5.657216, 16.693301], [7.134157, 7.307946, 17.545297], [1.796796, 4.019028, 0.001439], [3.583772, 5.605339, 0.777204], [5.37911, 7.252439, 1.633752], [5.346031, 4.814406, 2.484065], [3.582428, 6.413851, 3.057797], [3.577761, 3.989929, 4.191812], [7.144118, 6.480855, 13.004008], [5.355313, 8.06831, 12.473607], [5.356842, 5.632839, 11.578444], [7.147273, 7.273188, 10.734661], [3.570555, 4.852514, 9.992406], [5.360453, 6.456319, 9.169671], [7.148748, 8.057062, 8.346417], [3.572714, 5.640511, 7.608165], [5.371729, 7.278606, 6.755295], [5.337898, 4.842948, 5.89291], [3.574343, 6.444664, 5.331118], [7.137959, 0.94075, 14.142932], [1.768643, 2.507602, 15.271043], [7.134603, 4.095799, 15.804924], [7.135057, 1.659532, 16.698188], [1.766867, 3.307264, 17.544398], [3.585143, 0.022137, 0.014898], [5.375003, 1.602226, 0.783979], [7.159915, 3.253785, 1.628417], [7.159375, 0.808852, 2.535485], [5.365311, 2.404616, 3.059472], [5.358488, 7.973795, 4.19116], [1.778347, 2.481116, 13.005732], [7.145522, 4.069943, 12.472208], [7.145897, 1.631915, 11.581051], [1.781057, 3.272039, 10.739166], [5.359974, 0.853452, 9.98896], [7.1481, 2.45461, 9.170847], [1.785261, 4.055627, 8.361622], [5.363224, 1.636724, 7.604832], [7.150881, 3.278408, 6.765132], [7.15234, 0.837141, 5.839225], [5.355197, 2.434151, 5.332522], [1.773282, 4.944667, 14.142901], [3.557938, 6.50974, 15.271617], [1.770676, 8.096642, 15.813986], [1.767909, 5.656678, 16.694197], [3.55375, 7.308049, 17.545287], [5.372728, 4.01939, 0.00227], [7.16161, 5.600933, 0.77424], [1.787244, 7.25257, 1.633461], [1.817961, 4.814921, 2.483658], [7.159517, 6.37181, 3.059496], [7.155159, 3.956032, 4.19471], [3.568336, 6.481235, 13.0046], [1.779548, 8.068341, 12.478237], [1.780616, 5.633055, 11.579456], [3.569604, 7.271993, 10.733745], [7.147098, 4.85299, 9.989771], [1.782561, 6.456209, 9.169843], [3.572298, 8.054796, 8.350407], [7.149485, 5.637759, 7.611836], [1.7759, 7.278815, 6.755134], [1.811898, 4.842661, 5.892529], [7.151293, 6.395667, 5.324614]]}, "relaxed_by_dft_angstrom": {"symbols": ["Cu", "Cu", "Cu", "Cu", "Cu", "Cu", "Cu", "Cu", "Cu", "Cu", "Cu", "Cu", "Cu", "Cu", "Cu", "Cu", "Cu", "Cu", "Cu", "Cu", "Cu", "Cu", "Cu", "Cu", "Cu", "Cu", "Cu", "Cu", "Cu", "Cu", "Cu", "Cu", "Cu", "Cu", "Cu", "Cu", "Cu", "Cu", "Cu", "Cu", "Cu", "Cu", "Cu", "Cu", "Cu", "Cu", "Cu", "Cu", "Cu", "Cu", "Cu", "Cu", "Cu", "Cu", "Cu", "Cu", "Cu", "Cu", "Cu", "Cu", "Cu", "Cu", "Cu", "Cu", "Cu", "Cu", "Cu", "Cu", "Cu", "Cu", "Cu", "Cu", "Cu", "Cu", "Cu", "Cu", "Ru", "Cu", "Cu", "Cu", "Cu", "Cu", "Cu", "Cu", "Cu", "Cu", "Cu", "Cu"], "cell": [[7.1536, 0.0, 0.0], [0.0, 7.997968, 0.0], [1.758593, 0.866447, 18.300013]], "positions": [[3.56542, 0.936551, 14.144192], [5.345471, 2.500216, 15.26877], [3.557248, 4.089854, 15.814082], [3.554004, 1.659695, 16.700679], [5.344813, 3.301111, 17.537098], [7.161306, 0.025846, 0.021229], [1.793076, 1.607129, 0.784612], [3.583305, 3.244958, 1.614093], [3.581385, 0.819133, 2.487496], [1.803292, 2.411563, 3.060096], [1.80306, 7.981879, 4.192052], [5.356587, 2.479127, 13.006882], [3.56726, 4.066788, 12.46515], [3.569758, 1.631649, 11.584573], [5.359995, 3.270451, 10.740462], [1.780313, 0.854035, 9.991002], [3.571503, 2.45156, 9.180708], [5.358735, 4.056435, 8.362512], [1.782357, 1.638819, 7.60685], [3.573682, 3.269134, 6.777572], [3.574536, 0.841457, 5.889829], [1.798706, 2.433329, 5.335352], [5.350859, 4.936246, 14.138223], [7.134107, 6.506684, 15.268429], [5.346178, 8.091893, 15.834085], [5.345854, 5.651643, 16.689061], [7.136886, 7.306743, 17.541987], [1.79718, 4.019382, -0.00206], [3.584892, 5.611584, 0.769562], [5.379639, 7.256502, 1.63321], [5.347498, 4.819917, 2.461196], [3.582631, 6.416256, 3.057152], [3.578464, 3.99932, 4.191769], [7.144518, 6.4757, 13.004111], [5.355294, 8.064977, 12.466131], [5.356982, 5.632942, 11.579503], [7.147198, 7.271158, 10.735506], [3.570992, 4.851534, 9.993573], [5.362638, 6.458289, 9.169963], [7.149159, 8.058037, 8.345688], [3.573165, 5.647479, 7.613924], [5.372077, 7.280434, 6.752857], [5.340375, 4.844442, 5.911411], [3.574059, 6.441077, 5.329296], [7.137356, 0.935095, 14.143514], [1.76995, 2.499938, 15.265349], [7.135476, 4.090271, 15.808106], [7.13675, 1.660616, 16.699019], [1.766598, 3.304601, 17.538809], [3.585254, 0.02302, 0.011498], [5.375286, 1.606182, 0.785953], [7.158913, 3.25424, 1.62035], [7.159016, 0.82032, 2.530742], [5.359504, 2.411055, 3.061262], [5.352582, 7.98317, 4.190913], [1.779832, 2.476872, 13.004527], [7.145306, 4.066893, 12.464147], [7.144918, 1.628874, 11.587953], [1.78022, 3.269925, 10.739529], [5.360655, 0.853798, 9.991598], [7.148224, 2.454028, 9.177991], [1.785892, 4.056802, 8.363519], [5.363357, 1.63832, 7.607886], [7.15128, 3.274017, 6.775837], [7.151733, 0.842933, 5.845768], [5.351277, 2.433253, 5.337044], [1.775847, 4.936493, 14.140765], [3.558019, 6.505882, 15.27076], [1.76982, 8.093017, 15.827291], [1.767864, 5.653479, 16.69152], [3.552128, 7.305946, 17.544418], [5.372395, 4.018574, -0.004628], [7.1599, 5.604228, 0.772124], [1.786236, 7.256549, 1.633636], [1.816378, 4.819796, 2.463076], [7.15888, 6.381999, 3.058407], [7.154817, 3.943687, 4.197998], [3.56821, 6.477341, 13.006335], [1.780159, 8.065409, 12.46602], [1.780869, 5.631882, 11.581099], [3.56961, 7.270217, 10.733965], [7.1469, 4.852334, 9.990603], [1.779844, 6.456616, 9.172272], [3.571882, 8.056159, 8.352442], [7.149784, 5.639753, 7.611334], [1.775459, 7.279649, 6.75552], [1.809717, 4.844545, 5.912805], [7.151667, 6.402925, 5.322761]]}}, {"cell": "Σ5(210) tilt boundary with one Ru", "site": "in place of one Cu, 0.1 Å from site 2, 11 neighbours at 2.49–2.66 Å and the next at 3.23", "energy_from_the_grain_eV": -0.167, "dft_version": "0.2.0", "k_mesh": [5, 4, 2], "energy_eV": -582799.8352304376, "stress_GPa": [[1.3634, -0.0069, -0.0542], [-0.0069, 1.9211, -0.14], [-0.0542, -0.14, 0.2168]], "total_site_moment_bohr_magnetons": 0.1, "start_made_by": "relaxation in the learned potential PET-OMat", "start_angstrom": {"symbols": ["Cu", "Cu", "Cu", "Cu", "Cu", "Cu", "Cu", "Cu", "Cu", "Cu", "Cu", "Cu", "Cu", "Cu", "Cu", "Cu", "Cu", "Cu", "Cu", "Cu", "Cu", "Cu", "Cu", "Cu", "Cu", "Cu", "Cu", "Cu", "Cu", "Cu", "Cu", "Cu", "Cu", "Cu", "Cu", "Cu", "Cu", "Cu", "Cu", "Cu", "Cu", "Cu", "Cu", "Cu", "Cu", "Cu", "Cu", "Cu", "Cu", "Cu", "Cu", "Cu", "Cu", "Cu", "Cu", "Cu", "Cu", "Cu", "Cu", "Cu", "Cu", "Cu", "Cu", "Cu", "Cu", "Cu", "Cu", "Cu", "Cu", "Cu", "Cu", "Cu", "Cu", "Cu", "Cu", "Cu", "Cu", "Cu", "Cu", "Cu", "Cu", "Cu", "Cu", "Cu", "Cu", "Cu", "Ru", "Cu"], "cell": [[7.1536, 0.0, 0.0], [0.0, 7.997968, 0.0], [1.758593, 0.866447, 18.300013]], "positions": [[3.565542, 0.941643, 14.1441], [5.345091, 2.493595, 15.276191], [3.557494, 4.080379, 15.819604], [3.556759, 1.639799, 16.701862], [5.343708, 3.286259, 17.547927], [7.162968, -0.003383, 0.014204], [1.796307, 1.577176, 0.784587], [3.579335, 3.224533, 1.629661], [3.579142, 0.782309, 2.503724], [1.795386, 2.363231, 3.060716], [1.790052, 7.941583, 4.191287], [5.35636, 2.494895, 13.009111], [3.567472, 4.082548, 12.471141], [3.569222, 1.648066, 11.584071], [5.357949, 3.291411, 10.738838], [1.781801, 0.874017, 9.992971], [3.568446, 2.476018, 9.177849], [5.359818, 4.079579, 8.359466], [1.783483, 1.656497, 7.61052], [3.580914, 3.285221, 6.761962], [3.578677, 0.866638, 5.867573], [1.784905, 2.41918, 5.326799], [5.35013, 4.938858, 14.144116], [7.13442, 6.490715, 15.275857], [5.346453, 8.078004, 15.813156], [5.343928, 5.638984, 16.700404], [7.133415, 7.284969, 17.547689], [1.796904, 4.001732, 0.0274], [3.581551, 5.578607, 0.785597], [5.372783, 7.223932, 1.636261], [5.371352, 4.779613, 2.486549], [3.589543, 6.364747, 3.063351], [3.60645, 3.947651, 4.186098], [7.145509, 6.493131, 13.008923], [5.355417, 8.079561, 12.471099], [5.357497, 5.647588, 11.581113], [7.149755, 7.287192, 10.738479], [3.567064, 4.873464, 9.985803], [5.359146, 6.474259, 9.175445], [7.15387, 8.080205, 8.359894], [3.575772, 5.665223, 7.597388], [5.361535, 7.31875, 6.788069], [5.362341, 4.847545, 5.87695], [3.637333, 6.482629, 5.323107], [7.138122, 0.9403, 14.143949], [1.770459, 2.492882, 15.273513], [7.135729, 4.079099, 15.811356], [7.13418, 1.63895, 16.698426], [1.768377, 3.286025, 17.547113], [3.585057, -0.00346, 0.014144], [5.373467, 1.576282, 0.779886], [7.165083, 3.223659, 1.629445], [7.163268, 0.782574, 2.504857], [5.371304, 2.37701, 3.04998], [5.366393, 7.998672, 4.181206], [1.779636, 2.496356, 13.004617], [7.144292, 4.083202, 12.472486], [7.144721, 1.648174, 11.583971], [1.780933, 3.294089, 10.725367], [5.358465, 0.8713, 9.993325], [7.149909, 2.476093, 9.177537], [1.783398, 4.08559, 8.317756], [5.360169, 1.669097, 7.615423], [7.141858, 3.285047, 6.762109], [7.14577, 0.866178, 5.868001], [5.36228, 2.438028, 5.324939], [1.776604, 4.938851, 14.139079], [3.55729, 6.492203, 15.274242], [1.769782, 8.07894, 15.811578], [1.77026, 5.63911, 16.699467], [3.555963, 7.285208, 17.546691], [5.374047, 3.997639, 0.008827], [7.16518, 5.578163, 0.7855], [1.795518, 7.21536, 1.635415], [1.794137, 4.780632, 2.562469], [7.154318, 6.364833, 3.063577], [7.126753, 3.947096, 4.185982], [3.567215, 6.491879, 13.007586], [1.779407, 8.083593, 12.475576], [1.77976, 5.647234, 11.577338], [3.566263, 7.287262, 10.737979], [7.149856, 4.873337, 9.98545], [1.782539, 6.475088, 9.165265], [3.566612, 8.080171, 8.359081], [7.145417, 5.665036, 7.597359], [1.784718, 7.313061, 6.74172], [1.786846, 4.893555, 5.792157], [7.087851, 6.481713, 5.323047]]}, "relaxed_by_dft_angstrom": {"symbols": ["Cu", "Cu", "Cu", "Cu", "Cu", "Cu", "Cu", "Cu", "Cu", "Cu", "Cu", "Cu", "Cu", "Cu", "Cu", "Cu", "Cu", "Cu", "Cu", "Cu", "Cu", "Cu", "Cu", "Cu", "Cu", "Cu", "Cu", "Cu", "Cu", "Cu", "Cu", "Cu", "Cu", "Cu", "Cu", "Cu", "Cu", "Cu", "Cu", "Cu", "Cu", "Cu", "Cu", "Cu", "Cu", "Cu", "Cu", "Cu", "Cu", "Cu", "Cu", "Cu", "Cu", "Cu", "Cu", "Cu", "Cu", "Cu", "Cu", "Cu", "Cu", "Cu", "Cu", "Cu", "Cu", "Cu", "Cu", "Cu", "Cu", "Cu", "Cu", "Cu", "Cu", "Cu", "Cu", "Cu", "Cu", "Cu", "Cu", "Cu", "Cu", "Cu", "Cu", "Cu", "Cu", "Cu", "Ru", "Cu"], "cell": [[7.1536, 0.0, 0.0], [0.0, 7.997968, 0.0], [1.758593, 0.866447, 18.300013]], "positions": [[3.567241, 0.933385, 14.14463], [5.345817, 2.485605, 15.279137], [3.557157, 4.075139, 15.829048], [3.557399, 1.637197, 16.703627], [5.342234, 3.285715, 17.550209], [7.162912, -0.005061, 0.014645], [1.796002, 1.577874, 0.786014], [3.578593, 3.225976, 1.631469], [3.578615, 0.783477, 2.491675], [1.79391, 2.364532, 3.063588], [1.78981, 7.94208, 4.193139], [5.35692, 2.49357, 13.01357], [3.566578, 4.080251, 12.461693], [3.568632, 1.647494, 11.584568], [5.358047, 3.287631, 10.740572], [1.781767, 0.877906, 9.991883], [3.567929, 2.479525, 9.175186], [5.360097, 4.083025, 8.35638], [1.783282, 1.663126, 7.609385], [3.578313, 3.286821, 6.762272], [3.581756, 0.87151, 5.878079], [1.78536, 2.419014, 5.325033], [5.3513, 4.932007, 14.142116], [7.134287, 6.485978, 15.272935], [5.346589, 8.072747, 15.825563], [5.34404, 5.637228, 16.697366], [7.134102, 7.28232, 17.546065], [1.79671, 4.002393, 0.026491], [3.581793, 5.579386, 0.787505], [5.371679, 7.22145, 1.637794], [5.371057, 4.781595, 2.476534], [3.585389, 6.364053, 3.06805], [3.611074, 3.946246, 4.183998], [7.145116, 6.489083, 13.008157], [5.355377, 8.078775, 12.45694], [5.357292, 5.644006, 11.582788], [7.151311, 7.286287, 10.736966], [3.567485, 4.872839, 9.985205], [5.359851, 6.47969, 9.180194], [7.155951, 8.082054, 8.355757], [3.57437, 5.671795, 7.601056], [5.36193, 7.319674, 6.790184], [5.361803, 4.850271, 5.895875], [3.646227, 6.490824, 5.322872], [7.136807, 0.930839, 14.144009], [1.770777, 2.484071, 15.2753], [7.136683, 4.073601, 15.82485], [7.134478, 1.636066, 16.698968], [1.770479, 3.284609, 17.548905], [3.58491, -0.005058, 0.014102], [5.373302, 1.578825, 0.776927], [7.165121, 3.225547, 1.630207], [7.162595, 0.783944, 2.491315], [5.370915, 2.378861, 3.049233], [5.366329, 8.007856, 4.177244], [1.779047, 2.49298, 13.008853], [7.145751, 4.080783, 12.463306], [7.145626, 1.647154, 11.585315], [1.78142, 3.2937, 10.728802], [5.358655, 0.874549, 9.99266], [7.150811, 2.47965, 9.175962], [1.783634, 4.091453, 8.316206], [5.360803, 1.670402, 7.615947], [7.144199, 3.286933, 6.762172], [7.142985, 0.871257, 5.874517], [5.362269, 2.447143, 5.324736], [1.775425, 4.933643, 14.138855], [3.559555, 6.48688, 15.274137], [1.770847, 8.073753, 15.823732], [1.770858, 5.637358, 16.695082], [3.555696, 7.280726, 17.54897], [5.374059, 3.999756, 0.006281], [7.164686, 5.578488, 0.786143], [1.795088, 7.213112, 1.638547], [1.792877, 4.781526, 2.554796], [7.156596, 6.364618, 3.066762], [7.119428, 3.945714, 4.183451], [3.567726, 6.488289, 13.010542], [1.779889, 8.081141, 12.465981], [1.780094, 5.648435, 11.576192], [3.564672, 7.285034, 10.738755], [7.149534, 4.872672, 9.984312], [1.782671, 6.478789, 9.165269], [3.564571, 8.081919, 8.358075], [7.147561, 5.671066, 7.599279], [1.784299, 7.319847, 6.734224], [1.786592, 4.900402, 5.785145], [7.078779, 6.488834, 5.321427]]}}, {"cell": "Σ5(210) tilt boundary with one Ru", "site": "in place of one Cu, 0.0 Å from site 5, with like sites only 2.50 Å apart, 12 neighbours at 2.46–2.62 Å and the next at 3.52", "energy_from_the_grain_eV": -0.158, "dft_version": "0.2.0", "k_mesh": [5, 4, 2], "energy_eV": -582799.8218820767, "stress_GPa": [[1.1994, -0.0064, -0.0515], [-0.0064, 1.84, 0.1269], [-0.0515, 0.1269, -0.091]], "total_site_moment_bohr_magnetons": 0.0, "start_made_by": "relaxation in the learned potential PET-OMat", "start_angstrom": {"symbols": ["Cu", "Cu", "Cu", "Cu", "Cu", "Cu", "Cu", "Cu", "Cu", "Cu", "Cu", "Cu", "Cu", "Cu", "Cu", "Cu", "Cu", "Cu", "Cu", "Cu", "Cu", "Cu", "Cu", "Cu", "Cu", "Cu", "Cu", "Cu", "Cu", "Cu", "Cu", "Cu", "Cu", "Cu", "Cu", "Cu", "Cu", "Cu", "Cu", "Cu", "Cu", "Cu", "Cu", "Cu", "Cu", "Cu", "Cu", "Cu", "Ru", "Cu", "Cu", "Cu", "Cu", "Cu", "Cu", "Cu", "Cu", "Cu", "Cu", "Cu", "Cu", "Cu", "Cu", "Cu", "Cu", "Cu", "Cu", "Cu", "Cu", "Cu", "Cu", "Cu", "Cu", "Cu", "Cu", "Cu", "Cu", "Cu", "Cu", "Cu", "Cu", "Cu", "Cu", "Cu", "Cu", "Cu", "Cu", "Cu"], "cell": [[7.1536, 0.0, 0.0], [0.0, 7.997968, 0.0], [1.758593, 0.866447, 18.300013]], "positions": [[3.568317, 0.939994, 14.127549], [5.346225, 2.513648, 15.266766], [3.557374, 4.102312, 15.806978], [3.563236, 1.649206, 16.68925], [5.344862, 3.304439, 17.547431], [7.162289, -0.004338, 0.027332], [1.816008, 1.589384, 0.805688], [3.584561, 3.247811, 1.649716], [3.583167, 0.794544, 2.514281], [1.806046, 2.385572, 3.07577], [1.791657, 7.963465, 4.197486], [5.355512, 2.486432, 12.99937], [3.565371, 4.071695, 12.465092], [3.574175, 1.635795, 11.567185], [5.357838, 3.277315, 10.729137], [1.781244, 0.858079, 9.985625], [3.57132, 2.46052, 9.164049], [5.359386, 4.062812, 8.347939], [1.783538, 1.642897, 7.603628], [3.573561, 3.283541, 6.759263], [3.573809, 0.849793, 5.860468], [1.782076, 2.437413, 5.339114], [5.3507, 4.940674, 14.139192], [7.128744, 6.515582, 15.265677], [5.345884, 8.098487, 15.813301], [5.345376, 5.659229, 16.698507], [7.129572, 7.300215, 17.547086], [1.815544, 4.029823, 0.0361], [3.585202, 5.603175, 0.797426], [5.374219, 7.233874, 1.641972], [5.368084, 4.803969, 2.541802], [3.583328, 6.391097, 3.0709], [3.578502, 3.96266, 4.208011], [7.141193, 6.480253, 12.998957], [5.354774, 8.070132, 12.462028], [5.356654, 5.635636, 11.570545], [7.147092, 7.2752, 10.729373], [3.570967, 4.858112, 9.981554], [5.359456, 6.46, 9.163926], [7.148875, 8.061476, 8.346681], [3.572909, 5.643512, 7.601848], [5.361733, 7.284212, 6.758126], [5.363085, 4.848948, 5.862332], [3.573998, 6.437829, 5.335678], [7.134615, 0.939081, 14.127675], [1.769451, 2.492959, 15.223921], [7.136112, 4.103011, 15.806075], [7.128418, 1.647863, 16.687934], [1.768045, 3.299813, 17.546832], [3.585991, 0.010524, 0.015189], [5.354887, 1.58882, 0.805321], [7.161143, 3.249733, 1.674912], [7.160346, 0.804132, 2.531106], [5.361725, 2.385095, 3.075248], [5.366734, 7.962179, 4.19677], [1.779068, 2.475194, 12.965484], [7.145166, 4.071628, 12.46622], [7.138655, 1.635537, 11.568121], [1.780784, 3.281373, 10.714878], [5.358044, 0.856216, 9.979427], [7.146496, 2.459906, 9.165744], [1.783908, 4.064829, 8.342005], [5.360562, 1.643295, 7.602622], [7.149238, 3.28429, 6.76321], [7.151887, 0.847406, 5.86039], [5.365667, 2.436774, 5.338423], [1.774594, 4.953438, 14.12778], [3.563524, 6.513651, 15.26551], [1.770939, 8.091887, 15.804681], [1.768645, 5.689586, 16.695478], [3.559847, 7.300307, 17.546767], [5.355918, 4.030134, 0.036318], [7.162607, 5.590264, 0.794077], [1.794432, 7.234012, 1.641367], [1.798336, 4.803929, 2.540242], [7.160825, 6.388733, 3.066708], [7.156219, 3.963326, 4.202295], [3.569629, 6.479904, 12.99879], [1.778555, 8.068522, 12.472455], [1.779204, 5.635539, 11.573395], [3.568066, 7.274763, 10.729253], [7.145175, 4.857842, 9.981052], [1.781898, 6.458429, 9.165905], [3.570607, 8.06131, 8.346918], [7.147773, 5.643366, 7.600663], [1.784326, 7.282943, 6.759355], [1.786017, 4.849362, 5.861539], [7.150669, 6.436335, 5.333516]]}, "relaxed_by_dft_angstrom": {"symbols": ["Cu", "Cu", "Cu", "Cu", "Cu", "Cu", "Cu", "Cu", "Cu", "Cu", "Cu", "Cu", "Cu", "Cu", "Cu", "Cu", "Cu", "Cu", "Cu", "Cu", "Cu", "Cu", "Cu", "Cu", "Cu", "Cu", "Cu", "Cu", "Cu", "Cu", "Cu", "Cu", "Cu", "Cu", "Cu", "Cu", "Cu", "Cu", "Cu", "Cu", "Cu", "Cu", "Cu", "Cu", "Cu", "Cu", "Cu", "Cu", "Ru", "Cu", "Cu", "Cu", "Cu", "Cu", "Cu", "Cu", "Cu", "Cu", "Cu", "Cu", "Cu", "Cu", "Cu", "Cu", "Cu", "Cu", "Cu", "Cu", "Cu", "Cu", "Cu", "Cu", "Cu", "Cu", "Cu", "Cu", "Cu", "Cu", "Cu", "Cu", "Cu", "Cu", "Cu", "Cu", "Cu", "Cu", "Cu", "Cu"], "cell": [[7.1536, 0.0, 0.0], [0.0, 7.997968, 0.0], [1.758593, 0.866447, 18.300013]], "positions": [[3.566497, 0.936885, 14.128755], [5.346888, 2.511072, 15.266222], [3.557912, 4.098374, 15.80939], [3.56715, 1.644667, 16.687926], [5.345192, 3.301389, 17.547805], [7.162577, -0.011265, 0.030237], [1.819072, 1.591557, 0.8084], [3.58414, 3.250505, 1.650231], [3.582681, 0.798722, 2.517702], [1.80396, 2.39417, 3.073661], [1.785506, 7.970723, 4.201022], [5.356529, 2.483658, 13.000572], [3.566536, 4.072538, 12.45342], [3.574256, 1.637045, 11.569704], [5.357307, 3.278799, 10.729816], [1.781682, 0.858855, 9.985572], [3.571763, 2.460424, 9.165184], [5.358917, 4.060826, 8.344371], [1.783481, 1.643433, 7.604669], [3.572875, 3.281208, 6.756917], [3.574102, 0.849348, 5.874144], [1.782482, 2.433928, 5.334418], [5.35186, 4.942991, 14.131022], [7.135523, 6.506149, 15.265406], [5.34667, 8.08758, 15.818995], [5.346186, 5.651004, 16.694784], [7.126465, 7.298009, 17.546834], [1.818581, 4.030023, 0.035367], [3.58551, 5.607765, 0.797353], [5.372351, 7.238848, 1.643316], [5.370162, 4.809923, 2.530268], [3.582892, 6.393039, 3.071936], [3.577475, 3.970036, 4.205779], [7.142639, 6.481735, 13.000561], [5.354545, 8.070073, 12.453119], [5.356496, 5.641548, 11.570583], [7.1488, 7.274325, 10.727524], [3.571284, 4.859846, 9.979758], [5.359702, 6.461109, 9.161594], [7.148853, 8.0599, 8.34519], [3.573506, 5.644582, 7.599632], [5.36275, 7.282709, 6.755388], [5.361423, 4.847817, 5.871891], [3.57343, 6.441445, 5.334005], [7.136654, 0.934102, 14.129868], [1.77039, 2.489201, 15.221617], [7.135874, 4.097965, 15.807557], [7.124709, 1.644535, 16.687867], [1.767764, 3.294281, 17.54871], [3.585709, 0.01407, 0.015245], [5.351618, 1.591229, 0.808641], [7.160351, 3.253818, 1.678234], [7.160491, 0.810354, 2.515628], [5.362778, 2.393113, 3.07427], [5.370768, 7.97082, 4.199079], [1.778078, 2.473616, 12.966879], [7.144474, 4.072384, 12.451274], [7.139113, 1.634552, 11.571783], [1.78115, 3.280653, 10.714768], [5.357804, 0.857183, 9.982895], [7.14615, 2.459054, 9.169599], [1.784239, 4.062857, 8.340359], [5.360549, 1.642847, 7.604225], [7.149971, 3.280289, 6.764126], [7.15104, 0.847892, 5.873294], [5.365722, 2.435674, 5.335126], [1.773854, 4.944584, 14.122284], [3.557216, 6.506316, 15.266182], [1.770592, 8.093537, 15.828702], [1.768733, 5.68869, 16.70105], [3.563066, 7.297225, 17.548583], [5.352402, 4.029965, 0.035511], [7.160782, 5.587328, 0.794856], [1.796246, 7.239666, 1.643144], [1.795638, 4.810778, 2.526762], [7.160821, 6.396656, 3.066955], [7.156494, 3.970053, 4.207847], [3.569076, 6.481973, 13.001734], [1.77948, 8.06809, 12.461886], [1.780032, 5.636427, 11.575766], [3.56658, 7.274148, 10.727778], [7.14489, 4.858531, 9.979524], [1.781828, 6.456459, 9.163753], [3.571071, 8.059781, 8.34549], [7.147459, 5.641219, 7.598925], [1.783382, 7.281444, 6.759034], [1.786955, 4.847572, 5.87241], [7.15161, 6.435415, 5.332046]]}}, {"cell": "clean Σ9(221) tilt boundary", "dft_version": "0.2.0", "k_mesh": [4, 4, 2], "energy_eV": -636592.3994712739, "stress_GPa": [[0.9708, -0.0, -0.0], [-0.0, -0.3315, -0.0619], [-0.0, -0.0619, -0.0917]], "total_site_moment_bohr_magnetons": 0.0, "start_made_by": "relaxation in the learned potential PET-OMat", "start_angstrom": {"symbols": ["Cu", "Cu", "Cu", "Cu", "Cu", "Cu", "Cu", "Cu", "Cu", "Cu", "Cu", "Cu", "Cu", "Cu", "Cu", "Cu", "Cu", "Cu", "Cu", "Cu", "Cu", "Cu", "Cu", "Cu", "Cu", "Cu", "Cu", "Cu", "Cu", "Cu", "Cu", "Cu", "Cu", "Cu", "Cu", "Cu", "Cu", "Cu", "Cu", "Cu", "Cu", "Cu", "Cu", "Cu", "Cu", "Cu", "Cu", "Cu", "Cu", "Cu", "Cu", "Cu", "Cu", "Cu", "Cu", "Cu", "Cu", "Cu", "Cu", "Cu", "Cu", "Cu", "Cu", "Cu", "Cu", "Cu", "Cu", "Cu", "Cu", "Cu", "Cu", "Cu", "Cu", "Cu", "Cu", "Cu", "Cu", "Cu", "Cu", "Cu", "Cu", "Cu", "Cu", "Cu", "Cu", "Cu", "Cu", "Cu", "Cu", "Cu", "Cu", "Cu", "Cu", "Cu", "Cu", "Cu"], "cell": [[7.587539, -0.0, -0.0], [-0.0, 7.587539, -0.0], [-0.0, 2.402721, 19.598203]], "positions": [[5.68812, 9.375625, 15.15162], [6.95271, 3.921961, 15.783178], [5.68812, 6.052104, 16.300645], [6.95271, 8.132839, 16.919518], [5.68812, 2.650113, 17.546011], [6.95271, 4.77967, 18.116128], [5.68812, 6.873918, 18.711357], [6.95271, 8.972831, 19.317715], [0.629761, 1.107482, 0.306869], [1.894351, 3.206395, 0.913228], [0.629761, 5.300643, 1.508456], [1.894351, 7.430201, 2.078573], [0.629761, 1.947474, 2.705067], [1.894351, 4.02821, 3.323939], [0.629761, 6.158352, 3.841406], [1.894351, 0.704688, 4.472964], [6.95271, 7.332763, 14.467547], [6.95271, 3.095107, 13.490438], [5.68812, 5.159107, 13.942937], [0.629761, 6.926762, 12.363475], [6.95271, 8.973816, 11.868933], [0.629761, 3.618457, 11.425226], [6.95271, 5.651525, 10.679329], [0.629761, 7.741264, 10.023437], [6.95271, 2.33905, 9.601147], [0.629761, 4.428788, 8.945255], [6.95271, 6.461857, 8.199358], [0.629761, 1.106497, 7.755652], [6.95271, 3.153552, 7.26111], [1.894351, 4.921206, 5.681647], [0.629761, 6.985206, 6.134146], [0.629761, 2.74755, 5.157038], [0.629761, 9.375625, 15.15162], [1.894351, 3.921961, 15.783178], [0.629761, 6.052104, 16.300645], [1.894351, 8.132839, 16.919518], [0.629761, 2.650113, 17.546011], [1.894351, 4.77967, 18.116128], [0.629761, 6.873918, 18.711357], [1.894351, 8.972831, 19.317715], [3.15894, 1.107482, 0.306869], [4.42353, 3.206395, 0.913228], [3.15894, 5.300643, 1.508456], [4.42353, 7.430201, 2.078573], [3.15894, 1.947474, 2.705067], [4.42353, 4.02821, 3.323939], [3.15894, 6.158352, 3.841406], [4.42353, 0.704688, 4.472964], [1.894351, 7.332763, 14.467547], [1.894351, 3.095107, 13.490438], [0.629761, 5.159107, 13.942937], [3.15894, 6.926762, 12.363475], [1.894351, 8.973816, 11.868933], [3.15894, 3.618457, 11.425226], [1.894351, 5.651525, 10.679329], [3.15894, 7.741264, 10.023437], [1.894351, 2.33905, 9.601147], [3.15894, 4.428788, 8.945255], [1.894351, 6.461857, 8.199358], [3.15894, 1.106497, 7.755652], [1.894351, 3.153552, 7.26111], [4.42353, 4.921206, 5.681647], [3.15894, 6.985206, 6.134146], [3.15894, 2.74755, 5.157038], [3.15894, 9.375625, 15.15162], [4.42353, 3.921961, 15.783178], [3.15894, 6.052104, 16.300645], [4.42353, 8.132839, 16.919518], [3.15894, 2.650113, 17.546011], [4.42353, 4.77967, 18.116128], [3.15894, 6.873918, 18.711357], [4.42353, 8.972831, 19.317715], [5.68812, 1.107482, 0.306869], [6.95271, 3.206395, 0.913228], [5.68812, 5.300643, 1.508456], [6.95271, 7.430201, 2.078573], [5.68812, 1.947474, 2.705067], [6.95271, 4.02821, 3.323939], [5.68812, 6.158352, 3.841406], [6.95271, 0.704688, 4.472964], [4.42353, 7.332763, 14.467547], [4.42353, 3.095107, 13.490438], [3.15894, 5.159107, 13.942937], [5.68812, 6.926762, 12.363475], [4.42353, 8.973816, 11.868933], [5.68812, 3.618457, 11.425226], [4.42353, 5.651525, 10.679329], [5.68812, 7.741264, 10.023437], [4.42353, 2.33905, 9.601147], [5.68812, 4.428788, 8.945255], [4.42353, 6.461857, 8.199358], [5.68812, 1.106497, 7.755652], [4.42353, 3.153552, 7.26111], [6.95271, 4.921206, 5.681647], [5.68812, 6.985206, 6.134146], [5.68812, 2.74755, 5.157038]]}, "relaxed_by_dft_angstrom": {"symbols": ["Cu", "Cu", "Cu", "Cu", "Cu", "Cu", "Cu", "Cu", "Cu", "Cu", "Cu", "Cu", "Cu", "Cu", "Cu", "Cu", "Cu", "Cu", "Cu", "Cu", "Cu", "Cu", "Cu", "Cu", "Cu", "Cu", "Cu", "Cu", "Cu", "Cu", "Cu", "Cu", "Cu", "Cu", "Cu", "Cu", "Cu", "Cu", "Cu", "Cu", "Cu", "Cu", "Cu", "Cu", "Cu", "Cu", "Cu", "Cu", "Cu", "Cu", "Cu", "Cu", "Cu", "Cu", "Cu", "Cu", "Cu", "Cu", "Cu", "Cu", "Cu", "Cu", "Cu", "Cu", "Cu", "Cu", "Cu", "Cu", "Cu", "Cu", "Cu", "Cu", "Cu", "Cu", "Cu", "Cu", "Cu", "Cu", "Cu", "Cu", "Cu", "Cu", "Cu", "Cu", "Cu", "Cu", "Cu", "Cu", "Cu", "Cu", "Cu", "Cu", "Cu", "Cu", "Cu", "Cu"], "cell": [[7.587539, 0.0, 0.0], [0.0, 7.587539, 0.0], [0.0, 2.402721, 19.598203]], "positions": [[5.68812, 9.375625, 15.15162], [6.95271, 3.921961, 15.783178], [5.68812, 6.052104, 16.300645], [6.95271, 8.132839, 16.919518], [5.68812, 2.650113, 17.546011], [6.95271, 4.77967, 18.116128], [5.68812, 6.873918, 18.711357], [6.95271, 8.972831, 19.317715], [0.629761, 1.107482, 0.306869], [1.894351, 3.206395, 0.913228], [0.629761, 5.300643, 1.508456], [1.894351, 7.430201, 2.078573], [0.629761, 1.947474, 2.705067], [1.894351, 4.02821, 3.323939], [0.629761, 6.158352, 3.841406], [1.894351, 0.704688, 4.472964], [6.95271, 7.332763, 14.467547], [6.95271, 3.095107, 13.490438], [5.68812, 5.159107, 13.942937], [0.629761, 6.926762, 12.363475], [6.95271, 8.973816, 11.868933], [0.629761, 3.618457, 11.425226], [6.95271, 5.651525, 10.679329], [0.629761, 7.741264, 10.023437], [6.95271, 2.33905, 9.601147], [0.629761, 4.428788, 8.945255], [6.95271, 6.461857, 8.199358], [0.629761, 1.106497, 7.755652], [6.95271, 3.153552, 7.26111], [1.894351, 4.921206, 5.681647], [0.629761, 6.985206, 6.134146], [0.629761, 2.74755, 5.157038], [0.629761, 9.375625, 15.15162], [1.894351, 3.921961, 15.783178], [0.629761, 6.052104, 16.300645], [1.894351, 8.132839, 16.919518], [0.629761, 2.650113, 17.546011], [1.894351, 4.77967, 18.116128], [0.629761, 6.873918, 18.711357], [1.894351, 8.972831, 19.317715], [3.15894, 1.107482, 0.306869], [4.42353, 3.206395, 0.913228], [3.15894, 5.300643, 1.508456], [4.42353, 7.430201, 2.078573], [3.15894, 1.947474, 2.705067], [4.42353, 4.02821, 3.323939], [3.15894, 6.158352, 3.841406], [4.42353, 0.704688, 4.472964], [1.894351, 7.332763, 14.467547], [1.894351, 3.095107, 13.490438], [0.629761, 5.159107, 13.942937], [3.15894, 6.926762, 12.363475], [1.894351, 8.973816, 11.868933], [3.15894, 3.618457, 11.425226], [1.894351, 5.651525, 10.679329], [3.15894, 7.741264, 10.023437], [1.894351, 2.33905, 9.601147], [3.15894, 4.428788, 8.945255], [1.894351, 6.461857, 8.199358], [3.15894, 1.106497, 7.755652], [1.894351, 3.153552, 7.26111], [4.42353, 4.921206, 5.681647], [3.15894, 6.985206, 6.134146], [3.15894, 2.74755, 5.157038], [3.15894, 9.375625, 15.15162], [4.42353, 3.921961, 15.783178], [3.15894, 6.052104, 16.300645], [4.42353, 8.132839, 16.919518], [3.15894, 2.650113, 17.546011], [4.42353, 4.77967, 18.116128], [3.15894, 6.873918, 18.711357], [4.42353, 8.972831, 19.317715], [5.68812, 1.107482, 0.306869], [6.95271, 3.206395, 0.913228], [5.68812, 5.300643, 1.508456], [6.95271, 7.430201, 2.078573], [5.68812, 1.947474, 2.705067], [6.95271, 4.02821, 3.323939], [5.68812, 6.158352, 3.841406], [6.95271, 0.704688, 4.472964], [4.42353, 7.332763, 14.467547], [4.42353, 3.095107, 13.490438], [3.15894, 5.159107, 13.942937], [5.68812, 6.926762, 12.363475], [4.42353, 8.973816, 11.868933], [5.68812, 3.618457, 11.425226], [4.42353, 5.651525, 10.679329], [5.68812, 7.741264, 10.023437], [4.42353, 2.33905, 9.601147], [5.68812, 4.428788, 8.945255], [4.42353, 6.461857, 8.199358], [5.68812, 1.106497, 7.755652], [4.42353, 3.153552, 7.26111], [6.95271, 4.921206, 5.681647], [5.68812, 6.985206, 6.134146], [5.68812, 2.74755, 5.157038]]}}, {"cell": "Σ9(221) tilt boundary with one Ru", "site": "in place of one Cu, 0.0 Å from site 11, with like sites only 2.51 Å apart, 12 neighbours at 2.54–2.59 Å and the next at 3.54", "energy_from_the_grain_eV": -0.019, "dft_version": "0.2.0", "k_mesh": [4, 4, 2], "energy_eV": -635850.8605701153, "stress_GPa": [[0.3867, -0.0, -0.0], [-0.0, -0.9169, -0.1273], [-0.0, -0.1273, -0.3856]], "total_site_moment_bohr_magnetons": 0.0, "start_made_by": "relaxation in the learned potential PET-OMat", "start_angstrom": {"symbols": ["Cu", "Cu", "Cu", "Cu", "Cu", "Cu", "Cu", "Cu", "Cu", "Cu", "Cu", "Cu", "Cu", "Cu", "Cu", "Cu", "Cu", "Cu", "Cu", "Cu", "Cu", "Cu", "Cu", "Cu", "Cu", "Cu", "Cu", "Cu", "Cu", "Cu", "Cu", "Cu", "Cu", "Cu", "Cu", "Cu", "Cu", "Cu", "Cu", "Cu", "Cu", "Cu", "Cu", "Cu", "Cu", "Cu", "Cu", "Cu", "Cu", "Cu", "Cu", "Cu", "Cu", "Cu", "Cu", "Cu", "Cu", "Cu", "Cu", "Cu", "Cu", "Cu", "Cu", "Cu", "Cu", "Cu", "Cu", "Cu", "Cu", "Cu", "Cu", "Cu", "Cu", "Cu", "Cu", "Cu", "Ru", "Cu", "Cu", "Cu", "Cu", "Cu", "Cu", "Cu", "Cu", "Cu", "Cu", "Cu", "Cu", "Cu", "Cu", "Cu", "Cu", "Cu", "Cu", "Cu"], "cell": [[7.587539, 0.0, 0.0], [0.0, 7.587539, 0.0], [0.0, 2.402721, 19.598203]], "positions": [[5.689064, 9.380313, 15.144529], [6.954169, 3.928391, 15.781092], [5.689064, 6.056218, 16.297246], [6.954457, 8.136535, 16.914789], [5.689064, 2.650206, 17.536856], [6.95643, 4.782174, 18.108616], [5.689064, 6.876593, 18.701136], [6.954787, 8.967891, 19.311441], [0.631239, 1.106348, 0.309647], [1.895295, 3.205613, 0.910689], [0.63575, 5.303072, 1.505931], [1.895295, 7.429192, 2.085639], [0.647349, 1.945299, 2.716995], [1.895295, 4.031382, 3.326012], [0.634852, 6.160695, 3.852937], [1.895295, 0.703948, 4.500847], [6.954641, 7.337899, 14.471632], [6.953799, 3.107738, 13.492203], [5.689064, 5.168313, 13.942049], [0.630529, 6.941828, 12.370778], [6.953268, 8.984325, 11.878168], [0.631168, 3.62538, 11.429456], [6.954575, 5.661317, 10.692102], [0.630627, 7.753426, 10.033528], [6.954367, 2.345579, 9.609647], [0.631601, 4.437191, 8.957352], [6.954229, 6.472662, 8.219659], [0.629107, 1.111988, 7.757885], [6.951986, 3.163909, 7.276567], [1.895295, 4.913244, 5.678894], [0.636943, 6.967991, 6.158708], [0.630638, 2.750614, 5.16744], [0.629931, 9.383673, 15.150468], [1.895295, 3.927504, 15.785155], [0.633028, 6.05649, 16.300011], [1.895295, 8.141218, 16.916018], [0.629334, 2.653502, 17.545552], [1.895295, 4.781411, 18.118724], [0.634389, 6.878837, 18.705322], [1.895295, 8.978652, 19.317538], [3.15935, 1.106348, 0.309647], [4.412624, 3.216547, 0.894513], [3.154839, 5.303072, 1.505931], [4.414831, 7.407528, 2.076915], [3.143241, 1.945299, 2.716995], [4.413304, 4.050801, 3.329656], [3.155737, 6.160695, 3.852937], [4.413855, 0.687364, 4.508381], [1.895295, 7.340926, 14.47124], [1.895295, 3.1046, 13.493495], [0.63168, 5.168204, 13.941719], [3.16006, 6.941828, 12.370778], [1.895295, 8.985632, 11.87268], [3.159421, 3.62538, 11.429456], [1.895295, 5.660097, 10.697523], [3.159962, 7.753426, 10.033528], [1.895295, 2.346209, 9.602615], [3.158988, 4.437191, 8.957352], [1.895295, 6.468724, 8.229264], [3.161482, 1.111988, 7.757885], [1.895295, 3.160333, 7.26694], [4.424074, 4.920373, 5.688945], [3.153646, 6.967991, 6.158708], [3.159951, 2.750614, 5.16744], [3.160658, 9.383673, 15.150468], [4.423959, 3.928391, 15.781092], [3.157561, 6.05649, 16.300011], [4.423671, 8.136535, 16.914789], [3.161255, 2.653502, 17.545552], [4.421698, 4.782174, 18.108616], [3.1562, 6.878837, 18.705322], [4.423341, 8.967891, 19.311441], [5.689064, 1.099681, 0.283539], [6.965505, 3.216547, 0.894513], [5.689064, 5.295133, 1.505248], [6.963298, 7.407528, 2.076915], [5.689064, 1.940912, 2.706884], [6.964824, 4.050801, 3.329656], [5.689064, 6.162068, 3.851375], [6.964273, 0.687364, 4.508381], [4.423488, 7.337899, 14.471632], [4.424329, 3.107738, 13.492203], [3.15891, 5.168204, 13.941719], [5.689064, 6.940143, 12.370859], [4.424861, 8.984325, 11.878168], [5.689064, 3.626229, 11.428934], [4.423553, 5.661317, 10.692102], [5.689064, 7.75226, 10.03524], [4.423762, 2.345579, 9.609647], [5.689064, 4.43918, 8.958538], [4.423899, 6.472662, 8.219659], [5.689064, 1.112702, 7.764586], [4.426143, 3.163909, 7.276567], [6.954054, 4.920373, 5.688945], [5.689064, 6.972431, 6.157354], [5.689064, 2.746877, 5.175072]]}, "relaxed_by_dft_angstrom": {"symbols": ["Cu", "Cu", "Cu", "Cu", "Cu", "Cu", "Cu", "Cu", "Cu", "Cu", "Cu", "Cu", "Cu", "Cu", "Cu", "Cu", "Cu", "Cu", "Cu", "Cu", "Cu", "Cu", "Cu", "Cu", "Cu", "Cu", "Cu", "Cu", "Cu", "Cu", "Cu", "Cu", "Cu", "Cu", "Cu", "Cu", "Cu", "Cu", "Cu", "Cu", "Cu", "Cu", "Cu", "Cu", "Cu", "Cu", "Cu", "Cu", "Cu", "Cu", "Cu", "Cu", "Cu", "Cu", "Cu", "Cu", "Cu", "Cu", "Cu", "Cu", "Cu", "Cu", "Cu", "Cu", "Cu", "Cu", "Cu", "Cu", "Cu", "Cu", "Cu", "Cu", "Cu", "Cu", "Cu", "Cu", "Ru", "Cu", "Cu", "Cu", "Cu", "Cu", "Cu", "Cu", "Cu", "Cu", "Cu", "Cu", "Cu", "Cu", "Cu", "Cu", "Cu", "Cu", "Cu", "Cu"], "cell": [[7.587539, 0.0, 0.0], [0.0, 7.587539, 0.0], [0.0, 2.402721, 19.598203]], "positions": [[5.689064, 9.382677, 15.143043], [6.95412, 3.927995, 15.782298], [5.689064, 6.056042, 16.303386], [6.953928, 8.141898, 16.918498], [5.689064, 2.652077, 17.531325], [6.957239, 4.780726, 18.11359], [5.689064, 6.872097, 18.700574], [6.95297, 8.966369, 19.31263], [0.628944, 1.102735, 0.312127], [1.895295, 3.197732, 0.916042], [0.636307, 5.296645, 1.502823], [1.895295, 7.426781, 2.088795], [0.648455, 1.93973, 2.715997], [1.895295, 4.03186, 3.32058], [0.632781, 6.163086, 3.851506], [1.895295, 0.700732, 4.501994], [6.956348, 7.335834, 14.484165], [6.953418, 3.115816, 13.489863], [5.689064, 5.17442, 13.95537], [0.631925, 6.944355, 12.37554], [6.954424, 8.990082, 11.872449], [0.63126, 3.622455, 11.419283], [6.955933, 5.665444, 10.68883], [0.631895, 7.758355, 10.039447], [6.95292, 2.346174, 9.603954], [0.630446, 4.435102, 8.957996], [6.954128, 6.480285, 8.231096], [0.628397, 1.109528, 7.759373], [6.95215, 3.162317, 7.269391], [1.895295, 4.907455, 5.661838], [0.63789, 6.956041, 6.1631], [0.628361, 2.752432, 5.152474], [0.630163, 9.390763, 15.153858], [1.895295, 3.927655, 15.789884], [0.631948, 6.055523, 16.308935], [1.895295, 8.145028, 16.915619], [0.631197, 2.653654, 17.549984], [1.895295, 4.7841, 18.126863], [0.636929, 6.881511, 18.705276], [1.895295, 8.979942, 19.323282], [3.161646, 1.102735, 0.312127], [4.412943, 3.21427, 0.891001], [3.154283, 5.296645, 1.502823], [4.413809, 7.399846, 2.074261], [3.142134, 1.93973, 2.715997], [4.414486, 4.051658, 3.318858], [3.157808, 6.163086, 3.851506], [4.412921, 0.681746, 4.510765], [1.895295, 7.338234, 14.484781], [1.895295, 3.112551, 13.492618], [0.632818, 5.173051, 13.956784], [3.158665, 6.944355, 12.37554], [1.895295, 8.992211, 11.869244], [3.159329, 3.622455, 11.419283], [1.895295, 5.660989, 10.696457], [3.158694, 7.758355, 10.039447], [1.895295, 2.344918, 9.594618], [3.160143, 4.435102, 8.957996], [1.895295, 6.471274, 8.242427], [3.162193, 1.109528, 7.759373], [1.895295, 3.161696, 7.258627], [4.428505, 4.916793, 5.673003], [3.152699, 6.956041, 6.1631], [3.162229, 2.752432, 5.152474], [3.160426, 9.390763, 15.153858], [4.424008, 3.927995, 15.782298], [3.158641, 6.055523, 16.308935], [4.4242, 8.141898, 16.918498], [3.159392, 2.653654, 17.549984], [4.42089, 4.780726, 18.11359], [3.15366, 6.881511, 18.705276], [4.425159, 8.966369, 19.31263], [5.689064, 1.093316, 0.276759], [6.965185, 3.21427, 0.891001], [5.689064, 5.292479, 1.501353], [6.964319, 7.399846, 2.074261], [5.689064, 1.927864, 2.703006], [6.963642, 4.051658, 3.318858], [5.689064, 6.163998, 3.848376], [6.965207, 0.681746, 4.510765], [4.42178, 7.335834, 14.484165], [4.42471, 3.115816, 13.489863], [3.157771, 5.173051, 13.956784], [5.689064, 6.943499, 12.376239], [4.423705, 8.990082, 11.872449], [5.689064, 3.62907, 11.417962], [4.422195, 5.665444, 10.68883], [5.689064, 7.756333, 10.041378], [4.425208, 2.346174, 9.603954], [5.689064, 4.440234, 8.956919], [4.424001, 6.480285, 8.231096], [5.689064, 1.112319, 7.769742], [4.425978, 3.162317, 7.269391], [6.949623, 4.916793, 5.673003], [5.689064, 6.971513, 6.161466], [5.689064, 2.75355, 5.159953]]}}, {"cell": "Σ9(221) tilt boundary with one Ru", "site": "in place of one Cu, 0.1 Å from site 5, with like sites only 2.53 Å apart, 12 neighbours at 2.52–2.98 Å and the next at 3.43", "energy_from_the_grain_eV": -0.01, "dft_version": "0.2.0", "k_mesh": [4, 4, 2], "energy_eV": -635850.8501742863, "stress_GPa": [[0.5578, -0.0, -0.0], [-0.0, -0.6152, -0.1973], [-0.0, -0.1973, -0.5331]], "total_site_moment_bohr_magnetons": 0.0, "start_made_by": "relaxation in the learned potential PET-OMat", "start_angstrom": {"symbols": ["Cu", "Cu", "Cu", "Cu", "Cu", "Cu", "Cu", "Cu", "Cu", "Cu", "Cu", "Cu", "Cu", "Cu", "Cu", "Cu", "Cu", "Cu", "Cu", "Cu", "Cu", "Cu", "Cu", "Cu", "Cu", "Cu", "Cu", "Cu", "Cu", "Cu", "Cu", "Cu", "Cu", "Cu", "Cu", "Cu", "Cu", "Cu", "Cu", "Cu", "Cu", "Cu", "Cu", "Cu", "Cu", "Cu", "Cu", "Cu", "Cu", "Cu", "Cu", "Cu", "Cu", "Cu", "Cu", "Cu", "Cu", "Cu", "Cu", "Cu", "Cu", "Cu", "Cu", "Cu", "Cu", "Cu", "Cu", "Cu", "Cu", "Cu", "Cu", "Cu", "Cu", "Cu", "Cu", "Cu", "Cu", "Cu", "Cu", "Cu", "Cu", "Cu", "Cu", "Cu", "Cu", "Cu", "Cu", "Cu", "Cu", "Cu", "Cu", "Cu", "Cu", "Cu", "Cu", "Ru"], "cell": [[7.587539, 0.0, 0.0], [0.0, 7.587539, 0.0], [0.0, 2.402721, 19.598203]], "positions": [[5.689064, 9.369827, 15.156736], [6.953777, 3.920477, 15.780837], [5.689064, 6.040775, 16.303912], [6.954302, 8.122539, 16.925285], [5.689064, 2.640974, 17.540925], [6.954053, 4.767527, 18.114966], [5.689064, 6.859097, 18.710149], [6.955172, 8.957966, 19.311968], [0.629504, 1.092501, 0.305395], [1.895295, 3.188337, 0.916609], [0.630225, 5.277144, 1.510141], [1.895295, 7.415249, 2.073126], [0.630393, 1.930433, 2.704036], [1.895295, 4.001616, 3.332316], [0.636937, 6.141318, 3.832901], [1.895295, 0.692263, 4.465903], [6.952927, 7.324627, 14.490167], [6.953447, 3.092408, 13.500265], [5.689064, 5.163174, 13.92674], [0.628522, 6.976976, 12.38841], [6.952166, 9.003322, 11.853259], [0.6321, 3.649905, 11.447093], [6.953908, 5.695586, 10.715535], [0.629694, 7.769132, 10.020647], [6.956315, 2.37001, 9.60756], [0.637083, 4.473542, 8.999712], [6.952795, 6.492556, 8.205851], [0.629371, 1.141352, 7.740851], [6.967284, 3.226662, 7.306213], [1.895295, 4.922013, 5.670164], [0.63623, 6.987378, 6.139746], [0.64491, 2.724157, 5.19522], [0.630684, 9.370251, 15.158337], [1.895295, 3.920912, 15.782288], [0.631105, 6.041079, 16.304329], [1.895295, 8.123521, 16.926152], [0.631283, 2.642569, 17.545066], [1.895295, 4.767223, 18.118847], [0.632255, 6.859322, 18.713339], [1.895295, 8.958242, 19.318569], [3.161085, 1.092501, 0.305395], [4.42282, 3.189148, 0.908212], [3.160364, 5.277144, 1.510141], [4.423109, 7.404249, 2.066592], [3.160196, 1.930433, 2.704036], [4.427242, 4.003913, 3.328005], [3.153652, 6.141318, 3.832901], [4.410421, 0.659437, 4.4503], [1.895295, 7.32525, 14.488801], [1.895295, 3.092572, 13.502536], [0.630776, 5.163232, 13.928271], [3.162067, 6.976976, 12.38841], [1.895295, 9.003227, 11.857275], [3.15849, 3.649905, 11.447093], [1.895295, 5.69825, 10.725321], [3.160896, 7.769132, 10.020647], [1.895295, 2.365595, 9.605743], [3.153506, 4.473542, 8.999712], [1.895295, 6.493128, 8.209188], [3.161219, 1.141352, 7.740851], [1.895295, 3.210404, 7.299027], [4.421178, 4.936058, 5.665224], [3.154359, 6.987378, 6.139746], [3.14568, 2.724157, 5.19522], [3.159905, 9.370251, 15.158337], [4.424351, 3.920477, 15.780837], [3.159484, 6.041079, 16.304329], [4.423826, 8.122539, 16.925285], [3.159306, 2.642569, 17.545066], [4.424076, 4.767527, 18.114966], [3.158335, 6.859322, 18.713339], [4.422957, 8.957966, 19.311968], [5.689064, 1.090997, 0.299907], [6.955309, 3.189148, 0.908212], [5.689064, 5.280811, 1.498569], [6.955019, 7.404249, 2.066592], [5.689064, 1.919808, 2.684887], [6.950886, 4.003913, 3.328005], [5.689064, 6.137208, 3.831029], [6.967707, 0.659437, 4.4503], [4.425201, 7.324627, 14.490167], [4.424681, 3.092408, 13.500265], [3.159813, 5.163232, 13.928271], [5.689064, 6.975063, 12.383894], [4.425962, 9.003322, 11.853259], [5.689064, 3.650757, 11.444892], [4.42422, 5.695586, 10.715535], [5.689064, 7.774056, 10.00672], [4.421813, 2.37001, 9.60756], [5.689064, 4.474076, 8.99471], [4.425333, 6.492556, 8.205851], [5.689064, 1.164592, 7.716462], [4.410844, 3.226662, 7.306213], [6.95695, 4.936058, 5.665224], [5.689064, 7.000249, 6.134431], [5.689064, 2.696275, 5.195536]]}, "relaxed_by_dft_angstrom": {"symbols": ["Cu", "Cu", "Cu", "Cu", "Cu", "Cu", "Cu", "Cu", "Cu", "Cu", "Cu", "Cu", "Cu", "Cu", "Cu", "Cu", "Cu", "Cu", "Cu", "Cu", "Cu", "Cu", "Cu", "Cu", "Cu", "Cu", "Cu", "Cu", "Cu", "Cu", "Cu", "Cu", "Cu", "Cu", "Cu", "Cu", "Cu", "Cu", "Cu", "Cu", "Cu", "Cu", "Cu", "Cu", "Cu", "Cu", "Cu", "Cu", "Cu", "Cu", "Cu", "Cu", "Cu", "Cu", "Cu", "Cu", "Cu", "Cu", "Cu", "Cu", "Cu", "Cu", "Cu", "Cu", "Cu", "Cu", "Cu", "Cu", "Cu", "Cu", "Cu", "Cu", "Cu", "Cu", "Cu", "Cu", "Cu", "Cu", "Cu", "Cu", "Cu", "Cu", "Cu", "Cu", "Cu", "Cu", "Cu", "Cu", "Cu", "Cu", "Cu", "Cu", "Cu", "Cu", "Cu", "Ru"], "cell": [[7.587539, 0.0, 0.0], [0.0, 7.587539, 0.0], [0.0, 2.402721, 19.598203]], "positions": [[5.689064, 9.37317, 15.154128], [6.953881, 3.919178, 15.7827], [5.689064, 6.040491, 16.30941], [6.956899, 8.127398, 16.924591], [5.689064, 2.638409, 17.536674], [6.953381, 4.766961, 18.118717], [5.689064, 6.860997, 18.70438], [6.955376, 8.960133, 19.312116], [0.630591, 1.089107, 0.310719], [1.895295, 3.187986, 0.922386], [0.633275, 5.27889, 1.505707], [1.895295, 7.415376, 2.079036], [0.627216, 1.926295, 2.70733], [1.895295, 3.999599, 3.330316], [0.637657, 6.138946, 3.833803], [1.895295, 0.689382, 4.468113], [6.95189, 7.320192, 14.501184], [6.956078, 3.100351, 13.498258], [5.689064, 5.16542, 13.941678], [0.627835, 6.980451, 12.391545], [6.950525, 9.008238, 11.852068], [0.630926, 3.65093, 11.434927], [6.954199, 5.69694, 10.712728], [0.629469, 7.776704, 10.029531], [6.955964, 2.37067, 9.603809], [0.636729, 4.474927, 8.993744], [6.953599, 6.500495, 8.222097], [0.628941, 1.138963, 7.749922], [6.964289, 3.219749, 7.303746], [1.895295, 4.922233, 5.662301], [0.634248, 6.985602, 6.144533], [0.64585, 2.72778, 5.182025], [0.632169, 9.374057, 15.156668], [1.895295, 3.92188, 15.780317], [0.631799, 6.0389, 16.311954], [1.895295, 8.127164, 16.926147], [0.632084, 2.645013, 17.5443], [1.895295, 4.766285, 18.126269], [0.631824, 6.860474, 18.712913], [1.895295, 8.959969, 19.316486], [3.159998, 1.089107, 0.310719], [4.421758, 3.187541, 0.906735], [3.157314, 5.27889, 1.505707], [4.425059, 7.398584, 2.067819], [3.163373, 1.926295, 2.70733], [4.428335, 4.006597, 3.312932], [3.152933, 6.138946, 3.833803], [4.415657, 0.646583, 4.445379], [1.895295, 7.321187, 14.498269], [1.895295, 3.103754, 13.497632], [0.629628, 5.169959, 13.940164], [3.162755, 6.980451, 12.391545], [1.895295, 9.010741, 11.853778], [3.159663, 3.65093, 11.434927], [1.895295, 5.703015, 10.720165], [3.16112, 7.776704, 10.029531], [1.895295, 2.369121, 9.599393], [3.153861, 4.474927, 8.993744], [1.895295, 6.503311, 8.219654], [3.161648, 1.138963, 7.749922], [1.895295, 3.203678, 7.290089], [4.415159, 4.928871, 5.654669], [3.156341, 6.985602, 6.144533], [3.14474, 2.72778, 5.182025], [3.15842, 9.374057, 15.156668], [4.424248, 3.919178, 15.7827], [3.15879, 6.0389, 16.311954], [4.42123, 8.127398, 16.924591], [3.158505, 2.645013, 17.5443], [4.424748, 4.766961, 18.118717], [3.158766, 6.860474, 18.712913], [4.422753, 8.960133, 19.312116], [5.689064, 1.086945, 0.293265], [6.95637, 3.187541, 0.906735], [5.689064, 5.277416, 1.490555], [6.953069, 7.398584, 2.067819], [5.689064, 1.913798, 2.669007], [6.949793, 4.006597, 3.312932], [5.689064, 6.130626, 3.834516], [6.962471, 0.646583, 4.445379], [4.426238, 7.320192, 14.501184], [4.42205, 3.100351, 13.498258], [3.160962, 5.169959, 13.940164], [5.689064, 6.97429, 12.388249], [4.427604, 9.008238, 11.852068], [5.689064, 3.647706, 11.437439], [4.423929, 5.69694, 10.712728], [5.689064, 7.777251, 10.016364], [4.422164, 2.37067, 9.603809], [5.689064, 4.473134, 8.995606], [4.42453, 6.500495, 8.222097], [5.689064, 1.15337, 7.728019], [4.413839, 3.219749, 7.303746], [6.962969, 4.928871, 5.654669], [5.689064, 6.985468, 6.140865], [5.689064, 2.694971, 5.179658]]}}, {"cell": "Σ9(221) tilt boundary with one Ru", "site": "in place of one Cu, 0.0 Å from site 10, with like sites only 2.53 Å apart, 12 neighbours at 2.48–2.58 Å and the next at 3.51", "energy_from_the_grain_eV": 0.023, "dft_version": "0.2.0", "k_mesh": [4, 4, 2], "energy_eV": -635850.816742533, "stress_GPa": [[0.4389, -0.0, -0.0], [-0.0, -0.8142, -0.0439], [-0.0, -0.0439, -0.5418]], "total_site_moment_bohr_magnetons": 0.0, "start_made_by": "relaxation in the learned potential PET-OMat", "start_angstrom": {"symbols": ["Cu", "Cu", "Cu", "Cu", "Cu", "Cu", "Cu", "Cu", "Cu", "Cu", "Cu", "Cu", "Cu", "Cu", "Cu", "Cu", "Cu", "Cu", "Cu", "Cu", "Cu", "Cu", "Cu", "Cu", "Cu", "Cu", "Cu", "Cu", "Cu", "Cu", "Cu", "Cu", "Cu", "Cu", "Cu", "Cu", "Cu", "Cu", "Cu", "Cu", "Cu", "Cu", "Cu", "Cu", "Cu", "Cu", "Cu", "Cu", "Cu", "Cu", "Cu", "Cu", "Cu", "Cu", "Cu", "Cu", "Cu", "Cu", "Cu", "Cu", "Cu", "Cu", "Cu", "Cu", "Cu", "Ru", "Cu", "Cu", "Cu", "Cu", "Cu", "Cu", "Cu", "Cu", "Cu", "Cu", "Cu", "Cu", "Cu", "Cu", "Cu", "Cu", "Cu", "Cu", "Cu", "Cu", "Cu", "Cu", "Cu", "Cu", "Cu", "Cu", "Cu", "Cu", "Cu", "Cu"], "cell": [[7.587539, 0.0, 0.0], [0.0, 7.587539, 0.0], [0.0, 2.402721, 19.598203]], "positions": [[5.696954, 9.359368, 15.152588], [6.972524, 3.926191, 15.786831], [5.695594, 6.075413, 16.308309], [6.957064, 8.138641, 16.931805], [5.70023, 2.647754, 17.576685], [6.952621, 4.787972, 18.1251], [5.690924, 6.886626, 18.727432], [6.957422, 8.97604, 19.335802], [0.630705, 1.114338, 0.316199], [1.896131, 3.212251, 0.924057], [0.630705, 5.301579, 1.522826], [1.893546, 7.435236, 2.091722], [0.630705, 1.952395, 2.714506], [1.895385, 4.030418, 3.334228], [0.630705, 6.1616, 3.849222], [1.894753, 0.709136, 4.482783], [6.956443, 7.328857, 14.469373], [6.955786, 3.093882, 13.489084], [5.692944, 5.164876, 13.920428], [0.630705, 6.9317, 12.366835], [6.95676, 8.980733, 11.857972], [0.630705, 3.622322, 11.426236], [6.950914, 5.6552, 10.687586], [0.630705, 7.740092, 10.019713], [6.954813, 2.339437, 9.594173], [0.630705, 4.433933, 8.95518], [6.955044, 6.461449, 8.198381], [0.630705, 1.110148, 7.750433], [6.955054, 3.162327, 7.266367], [1.895212, 4.924453, 5.686324], [0.630705, 6.985697, 6.137824], [0.630705, 2.750209, 5.165486], [0.630705, 9.373263, 15.155209], [1.876424, 3.926191, 15.786831], [0.630705, 6.05882, 16.308382], [1.891884, 8.138641, 16.931805], [0.630705, 2.65573, 17.559934], [1.896328, 4.787972, 18.1251], [0.630705, 6.877462, 18.722936], [1.891527, 8.97604, 19.335802], [3.156905, 1.113558, 0.328866], [4.424474, 3.215996, 0.935791], [3.158725, 5.305939, 1.523169], [4.424474, 7.435533, 2.094371], [3.159453, 1.952424, 2.719209], [4.424474, 4.033151, 3.339465], [3.15928, 6.161855, 3.849995], [4.424474, 0.708695, 4.483612], [1.892505, 7.328857, 14.469373], [1.893162, 3.093882, 13.489084], [0.630705, 5.158356, 13.937648], [3.157224, 6.947283, 12.358796], [1.892188, 8.980733, 11.857972], [3.158668, 3.616157, 11.412327], [1.898035, 5.6552, 10.687586], [3.15668, 7.739969, 10.008839], [1.894136, 2.339437, 9.594173], [3.159592, 4.436614, 8.947401], [1.893904, 6.461449, 8.198381], [3.159275, 1.112785, 7.745818], [1.893895, 3.162327, 7.266367], [4.424474, 4.926585, 5.689893], [3.158885, 6.986092, 6.13713], [3.159643, 2.749791, 5.16687], [3.151995, 9.359368, 15.152588], [4.424474, 3.91978, 15.787078], [3.153355, 6.075413, 16.308309], [4.424474, 8.144688, 16.935459], [3.148718, 2.647754, 17.576685], [4.424474, 4.798314, 18.163824], [3.158024, 6.886626, 18.727432], [4.424474, 8.97747, 19.339854], [5.692043, 1.113558, 0.328866], [6.952817, 3.212251, 0.924057], [5.690223, 5.305939, 1.523169], [6.955403, 7.435236, 2.091722], [5.689496, 1.952424, 2.719209], [6.953563, 4.030418, 3.334228], [5.689668, 6.161855, 3.849995], [6.954196, 0.709136, 4.482783], [4.424474, 7.332035, 14.466917], [4.424474, 3.071011, 13.456033], [3.156004, 5.164876, 13.920428], [5.691725, 6.947283, 12.358796], [4.424474, 8.972729, 11.827333], [5.690281, 3.616157, 11.412327], [4.424474, 5.65952, 10.683175], [5.692269, 7.739969, 10.008839], [4.424474, 2.343311, 9.586384], [5.689356, 4.436614, 8.947401], [4.424474, 6.463209, 8.196072], [5.689673, 1.112785, 7.745818], [4.424474, 3.161962, 7.264081], [6.953736, 4.924453, 5.686324], [5.690064, 6.986092, 6.13713], [5.689306, 2.749791, 5.16687]]}, "relaxed_by_dft_angstrom": {"symbols": ["Cu", "Cu", "Cu", "Cu", "Cu", "Cu", "Cu", "Cu", "Cu", "Cu", "Cu", "Cu", "Cu", "Cu", "Cu", "Cu", "Cu", "Cu", "Cu", "Cu", "Cu", "Cu", "Cu", "Cu", "Cu", "Cu", "Cu", "Cu", "Cu", "Cu", "Cu", "Cu", "Cu", "Cu", "Cu", "Cu", "Cu", "Cu", "Cu", "Cu", "Cu", "Cu", "Cu", "Cu", "Cu", "Cu", "Cu", "Cu", "Cu", "Cu", "Cu", "Cu", "Cu", "Cu", "Cu", "Cu", "Cu", "Cu", "Cu", "Cu", "Cu", "Cu", "Cu", "Cu", "Cu", "Ru", "Cu", "Cu", "Cu", "Cu", "Cu", "Cu", "Cu", "Cu", "Cu", "Cu", "Cu", "Cu", "Cu", "Cu", "Cu", "Cu", "Cu", "Cu", "Cu", "Cu", "Cu", "Cu", "Cu", "Cu", "Cu", "Cu", "Cu", "Cu", "Cu", "Cu"], "cell": [[7.587539, 0.0, 0.0], [0.0, 7.587539, 0.0], [0.0, 2.402721, 19.598203]], "positions": [[5.697053, 9.357047, 15.15723], [6.973158, 3.924264, 15.787295], [5.695566, 6.077435, 16.315873], [6.957688, 8.143186, 16.933033], [5.699686, 2.648588, 17.579093], [6.95094, 4.788212, 18.125766], [5.688862, 6.889159, 18.725875], [6.959485, 8.975751, 19.334772], [0.630705, 1.109829, 0.311115], [1.894116, 3.211653, 0.919792], [0.630705, 5.30179, 1.521604], [1.895127, 7.434561, 2.089859], [0.630705, 1.947768, 2.708524], [1.894769, 4.029707, 3.326973], [0.630705, 6.163224, 3.848239], [1.89431, 0.705308, 4.480159], [6.955555, 7.319844, 14.481753], [6.951449, 3.096476, 13.490436], [5.695893, 5.171852, 13.92576], [0.630705, 6.932607, 12.374383], [6.959358, 8.986669, 11.852577], [0.630705, 3.618201, 11.422101], [6.95116, 5.655659, 10.687623], [0.630705, 7.740886, 10.025902], [6.953193, 2.34125, 9.590078], [0.630705, 4.432061, 8.955108], [6.954955, 6.463063, 8.20827], [0.630705, 1.109252, 7.760238], [6.953743, 3.160878, 7.260904], [1.893449, 4.921599, 5.674657], [0.630705, 6.982686, 6.142916], [0.630705, 2.75298, 5.154159], [0.630705, 9.372721, 15.154624], [1.875791, 3.924264, 15.787295], [0.630705, 6.055245, 16.310178], [1.891261, 8.143186, 16.933033], [0.630705, 2.659574, 17.554371], [1.898008, 4.788212, 18.125766], [0.630705, 6.876806, 18.716236], [1.889464, 8.975751, 19.334772], [3.15665, 1.114133, 0.326179], [4.424474, 3.21484, 0.939206], [3.159261, 5.304675, 1.518304], [4.424474, 7.433965, 2.096646], [3.160089, 1.948939, 2.715972], [4.424474, 4.035971, 3.335174], [3.157619, 6.161104, 3.849848], [4.424474, 0.70425, 4.481631], [1.893393, 7.319844, 14.481753], [1.8975, 3.096476, 13.490436], [0.630705, 5.155853, 13.946679], [3.156107, 6.954833, 12.361345], [1.889591, 8.986669, 11.852577], [3.159114, 3.616566, 11.406849], [1.897788, 5.655659, 10.687623], [3.157036, 7.744026, 10.015317], [1.895756, 2.34125, 9.590078], [3.161509, 4.435469, 8.949208], [1.893993, 6.463063, 8.20827], [3.158135, 1.107417, 7.75384], [1.895205, 3.160878, 7.260904], [4.424474, 4.920464, 5.68116], [3.160715, 6.980198, 6.139791], [3.160203, 2.752907, 5.153525], [3.151896, 9.357047, 15.15723], [4.424474, 3.920032, 15.78514], [3.153382, 6.077435, 16.315873], [4.424474, 8.147543, 16.935829], [3.149262, 2.648588, 17.579093], [4.424474, 4.802009, 18.169604], [3.160086, 6.889159, 18.725875], [4.424474, 8.984024, 19.340598], [5.692298, 1.114133, 0.326179], [6.954833, 3.211653, 0.919792], [5.689687, 5.304675, 1.518304], [6.953822, 7.434561, 2.089859], [5.688859, 1.948939, 2.715972], [6.95418, 4.029707, 3.326973], [5.691329, 6.161104, 3.849848], [6.954639, 0.705308, 4.480159], [4.424474, 7.328051, 14.478617], [4.424474, 3.075859, 13.456628], [3.153055, 5.171852, 13.92576], [5.692842, 6.954833, 12.361345], [4.424474, 8.978801, 11.82829], [5.689835, 3.616566, 11.406849], [4.424474, 5.663373, 10.6832], [5.691913, 7.744026, 10.015317], [4.424474, 2.342498, 9.58537], [5.68744, 4.435469, 8.949208], [4.424474, 6.466927, 8.207706], [5.690814, 1.107417, 7.75384], [4.424474, 3.15414, 7.261725], [6.9555, 4.921599, 5.674657], [5.688233, 6.980198, 6.139791], [5.688745, 2.752907, 5.153525]]}}, {"cell": "clean Σ5(100) twist boundary", "dft_version": "0.2.0", "k_mesh": [4, 4, 2], "energy_eV": -663116.5369925527, "stress_GPa": [[1.9178, -0.0, -0.0], [-0.0, 1.9178, -0.0], [-0.0, -0.0, 0.3681]], "total_site_moment_bohr_magnetons": 0.0, "start_made_by": "relaxation in the learned potential PET-OMat", "start_angstrom": {"symbols": ["Cu", "Cu", "Cu", "Cu", "Cu", "Cu", "Cu", "Cu", "Cu", "Cu", "Cu", "Cu", "Cu", "Cu", "Cu", "Cu", "Cu", "Cu", "Cu", "Cu", "Cu", "Cu", "Cu", "Cu", "Cu", "Cu", "Cu", "Cu", "Cu", "Cu", "Cu", "Cu", "Cu", "Cu", "Cu", "Cu", "Cu", "Cu", "Cu", "Cu", "Cu", "Cu", "Cu", "Cu", "Cu", "Cu", "Cu", "Cu", "Cu", "Cu", "Cu", "Cu", "Cu", "Cu", "Cu", "Cu", "Cu", "Cu", "Cu", "Cu", "Cu", "Cu", "Cu", "Cu", "Cu", "Cu", "Cu", "Cu", "Cu", "Cu", "Cu", "Cu", "Cu", "Cu", "Cu", "Cu", "Cu", "Cu", "Cu", "Cu", "Cu", "Cu", "Cu", "Cu", "Cu", "Cu", "Cu", "Cu", "Cu", "Cu", "Cu", "Cu", "Cu", "Cu", "Cu", "Cu", "Cu", "Cu", "Cu", "Cu"], "cell": [[7.587539, -2.52918, 0.0], [2.52918, 7.587539, 0.0], [0.0, 0.0, 18.470154]], "positions": [[7.261656, 2.404228, 14.941692], [2.287667, 2.34322, 14.941692], [2.275986, 4.945088, 14.718425], [9.851844, 5.017777, 14.941692], [7.407034, -0.10159, 14.941692], [8.618643, 3.662441, 16.676034], [3.520868, 3.698556, 16.676034], [6.051698, 1.131611, 16.676034], [1.011396, 1.151319, 16.74681], [8.616992, 1.171027, 16.676034], [9.851674, 4.936952, 0.010568], [7.326209, -0.10142, 0.010568], [7.342481, 2.404058, 0.010568], [2.287837, 2.424045, 0.010568], [2.275986, 4.945088, 0.010568], [1.011396, 1.151319, 1.74448], [8.616992, 1.171027, 1.815255], [8.618643, 3.662441, 1.815255], [3.520868, 3.698556, 1.815255], [6.051698, 1.131611, 1.815255], [2.287667, 2.34322, 3.549598], [2.275986, 4.945088, 3.772865], [4.793484, 2.488598, 3.549598], [7.407034, -0.10159, 3.549598], [7.261656, 2.404228, 3.549598], [8.144241, 2.110033, 12.784675], [2.581862, 3.225805, 12.784675], [9.557648, 4.135192, 12.784675], [6.524449, 0.192605, 12.784675], [1.011396, 1.151319, 13.007942], [2.275986, 4.945088, 10.979556], [4.32593, 3.430202, 11.050332], [6.320052, 1.936674, 11.050332], [8.348638, 0.365964, 11.050332], [7.81358, 3.930795, 11.050332], [6.58921, 0.144246, 9.245645], [1.011396, 1.151319, 9.245645], [8.07948, 2.158392, 9.245645], [2.533503, 3.161043, 9.245645], [9.606008, 4.199954, 9.245645], [8.348638, 0.365964, 7.440958], [2.755221, 1.401616, 7.440958], [2.275986, 4.945088, 7.511734], [4.32593, 3.430202, 7.440958], [6.320052, 1.936674, 7.440958], [2.581862, 3.225805, 5.706615], [9.557648, 4.135192, 5.706615], [6.524449, 0.192605, 5.706615], [1.011396, 1.151319, 5.483348], [8.144241, 2.110033, 5.706615], [2.203297, -0.124952, 14.941692], [7.346026, 4.872399, 14.941692], [4.805165, -0.113271, 14.718425], [4.793484, 2.488598, 14.941692], [4.877854, 4.956769, 14.941692], [3.560284, 1.133261, 16.676034], [6.050047, -1.359803, 16.676034], [3.522518, 6.18997, 16.676034], [6.069755, 3.680498, 16.74681], [6.087813, 6.229386, 16.676034], [4.793315, 2.407773, 0.010568], [4.797029, 4.956939, 0.010568], [2.284122, -0.125121, 0.010568], [7.346196, 4.953224, 0.010568], [4.805165, -0.113271, 0.010568], [6.069755, 3.680498, 1.74448], [6.087813, 6.229386, 1.815255], [3.560284, 1.133261, 1.815255], [6.050047, -1.359803, 1.815255], [3.522518, 6.18997, 1.815255], [7.346026, 4.872399, 3.549598], [4.805165, -0.113271, 3.772865], [9.851844, 5.017777, 3.549598], [4.877854, 4.956769, 3.549598], [2.203297, -0.124952, 3.549598], [3.085882, -0.419147, 12.784675], [7.640221, 5.754985, 12.784675], [4.499289, 1.606012, 12.784675], [3.995269, 5.250964, 12.784675], [6.069755, 3.680498, 13.007942], [4.805165, -0.113271, 10.979556], [6.85511, -1.628157, 11.050332], [3.790872, 6.995033, 11.050332], [5.819459, 5.424323, 11.050332], [2.755221, 1.401616, 11.050332], [4.060031, 5.202605, 9.245645], [6.069755, 3.680498, 9.245645], [3.021121, -0.370788, 9.245645], [7.591862, 5.690223, 9.245645], [4.547649, 1.670774, 9.245645], [5.819459, 5.424323, 7.440958], [7.81358, 3.930795, 7.440958], [4.805165, -0.113271, 7.511734], [6.85511, -1.628157, 7.440958], [3.790872, 6.995033, 7.440958], [7.640221, 5.754985, 5.706615], [4.499289, 1.606012, 5.706615], [3.995269, 5.250964, 5.706615], [6.069755, 3.680498, 5.483348], [3.085882, -0.419147, 5.706615]]}, "relaxed_by_dft_angstrom": {"symbols": ["Cu", "Cu", "Cu", "Cu", "Cu", "Cu", "Cu", "Cu", "Cu", "Cu", "Cu", "Cu", "Cu", "Cu", "Cu", "Cu", "Cu", "Cu", "Cu", "Cu", "Cu", "Cu", "Cu", "Cu", "Cu", "Cu", "Cu", "Cu", "Cu", "Cu", "Cu", "Cu", "Cu", "Cu", "Cu", "Cu", "Cu", "Cu", "Cu", "Cu", "Cu", "Cu", "Cu", "Cu", "Cu", "Cu", "Cu", "Cu", "Cu", "Cu", "Cu", "Cu", "Cu", "Cu", "Cu", "Cu", "Cu", "Cu", "Cu", "Cu", "Cu", "Cu", "Cu", "Cu", "Cu", "Cu", "Cu", "Cu", "Cu", "Cu", "Cu", "Cu", "Cu", "Cu", "Cu", "Cu", "Cu", "Cu", "Cu", "Cu", "Cu", "Cu", "Cu", "Cu", "Cu", "Cu", "Cu", "Cu", "Cu", "Cu", "Cu", "Cu", "Cu", "Cu", "Cu", "Cu", "Cu", "Cu", "Cu", "Cu"], "cell": [[7.587539, -2.52918, 0.0], [2.52918, 7.587539, 0.0], [0.0, 0.0, 18.470154]], "positions": [[7.261656, 2.404228, 14.941692], [2.287667, 2.34322, 14.941692], [2.275986, 4.945088, 14.718425], [9.851844, 5.017777, 14.941692], [7.407034, -0.10159, 14.941692], [8.618643, 3.662441, 16.676035], [3.520868, 3.698556, 16.676035], [6.051698, 1.131611, 16.676035], [1.011396, 1.151319, 16.74681], [8.616992, 1.171027, 16.676035], [9.851674, 4.936952, 0.010568], [7.326209, -0.10142, 0.010568], [7.342481, 2.404058, 0.010568], [2.287836, 2.424045, 0.010568], [2.275986, 4.945088, 0.010568], [1.011396, 1.151319, 1.744479], [8.616992, 1.171027, 1.815255], [8.618643, 3.662441, 1.815255], [3.520868, 3.698556, 1.815255], [6.051698, 1.131611, 1.815255], [2.287667, 2.34322, 3.549598], [2.275986, 4.945088, 3.772865], [4.793484, 2.488598, 3.549598], [7.407034, -0.10159, 3.549598], [7.261656, 2.404228, 3.549598], [8.144241, 2.110032, 12.784675], [2.581862, 3.225805, 12.784675], [9.557649, 4.135192, 12.784675], [6.524449, 0.192605, 12.784675], [1.011396, 1.151319, 13.007942], [2.275986, 4.945088, 10.979556], [4.32593, 3.430202, 11.050332], [6.320052, 1.936674, 11.050332], [8.348638, 0.365964, 11.050332], [7.81358, 3.930795, 11.050332], [6.58921, 0.144246, 9.245645], [1.011396, 1.151319, 9.245645], [8.07948, 2.158392, 9.245645], [2.533503, 3.161043, 9.245645], [9.606008, 4.199954, 9.245645], [8.348638, 0.365964, 7.440958], [2.755221, 1.401616, 7.440958], [2.275986, 4.945088, 7.511733], [4.32593, 3.430202, 7.440958], [6.320052, 1.936674, 7.440958], [2.581862, 3.225805, 5.706615], [9.557649, 4.135192, 5.706615], [6.524449, 0.192605, 5.706615], [1.011396, 1.151319, 5.483348], [8.144241, 2.110032, 5.706615], [2.203297, -0.124952, 14.941692], [7.346026, 4.872399, 14.941692], [4.805165, -0.113271, 14.718425], [4.793484, 2.488598, 14.941692], [4.877854, 4.956769, 14.941692], [3.560283, 1.133261, 16.676035], [6.050047, -1.359803, 16.676035], [3.522518, 6.18997, 16.676035], [6.069755, 3.680498, 16.74681], [6.087813, 6.229386, 16.676035], [4.793315, 2.407773, 0.010568], [4.797029, 4.956939, 0.010568], [2.284122, -0.125122, 0.010568], [7.346196, 4.953224, 0.010568], [4.805165, -0.113271, 0.010568], [6.069755, 3.680498, 1.744479], [6.087813, 6.229386, 1.815255], [3.560283, 1.133261, 1.815255], [6.050047, -1.359803, 1.815255], [3.522518, 6.18997, 1.815255], [7.346026, 4.872399, 3.549598], [4.805165, -0.113271, 3.772865], [9.851844, 5.017777, 3.549598], [4.877854, 4.956769, 3.549598], [2.203297, -0.124952, 3.549598], [3.085882, -0.419147, 12.784675], [7.640221, 5.754985, 12.784675], [4.499289, 1.606012, 12.784675], [3.995269, 5.250964, 12.784675], [6.069755, 3.680498, 13.007942], [4.805165, -0.113271, 10.979556], [6.85511, -1.628158, 11.050332], [3.790872, 6.995033, 11.050332], [5.819459, 5.424323, 11.050332], [2.755221, 1.401616, 11.050332], [4.060031, 5.202605, 9.245645], [6.069755, 3.680498, 9.245645], [3.02112, -0.370788, 9.245645], [7.591862, 5.690223, 9.245645], [4.547648, 1.670774, 9.245645], [5.819459, 5.424323, 7.440958], [7.81358, 3.930795, 7.440958], [4.805165, -0.113271, 7.511733], [6.85511, -1.628158, 7.440958], [3.790872, 6.995033, 7.440958], [7.640221, 5.754985, 5.706615], [4.499289, 1.606012, 5.706615], [3.995269, 5.250964, 5.706615], [6.069755, 3.680498, 5.483348], [3.085882, -0.419147, 5.706615]]}}, {"cell": "Σ5(100) twist boundary with one Ru", "site": "in place of one Cu, 0.0 Å from site 2, 12 neighbours at 2.63–2.65 Å and the next at 3.52, +0.9 µB", "energy_from_the_grain_eV": -0.21, "dft_version": "0.2.0", "k_mesh": [4, 4, 2], "energy_eV": -662375.1902189653, "stress_GPa": [[1.6684, -0.0, -0.0], [-0.0, 1.6684, -0.0], [-0.0, -0.0, 0.14]], "total_site_moment_bohr_magnetons": 0.91, "start_made_by": "relaxation in the learned potential PET-OMat", "start_angstrom": {"symbols": ["Cu", "Cu", "Cu", "Cu", "Cu", "Cu", "Cu", "Cu", "Cu", "Cu", "Cu", "Cu", "Cu", "Cu", "Cu", "Cu", "Cu", "Cu", "Cu", "Cu", "Cu", "Ru", "Cu", "Cu", "Cu", "Cu", "Cu", "Cu", "Cu", "Cu", "Cu", "Cu", "Cu", "Cu", "Cu", "Cu", "Cu", "Cu", "Cu", "Cu", "Cu", "Cu", "Cu", "Cu", "Cu", "Cu", "Cu", "Cu", "Cu", "Cu", "Cu", "Cu", "Cu", "Cu", "Cu", "Cu", "Cu", "Cu", "Cu", "Cu", "Cu", "Cu", "Cu", "Cu", "Cu", "Cu", "Cu", "Cu", "Cu", "Cu", "Cu", "Cu", "Cu", "Cu", "Cu", "Cu", "Cu", "Cu", "Cu", "Cu", "Cu", "Cu", "Cu", "Cu", "Cu", "Cu", "Cu", "Cu", "Cu", "Cu", "Cu", "Cu", "Cu", "Cu", "Cu", "Cu", "Cu", "Cu", "Cu", "Cu"], "cell": [[7.587539, -2.52918, 0.0], [2.52918, 7.587539, 0.0], [0.0, 0.0, 18.470154]], "positions": [[7.262023, 2.407778, 14.944807], [2.288302, 2.346338, 14.944807], [2.276703, 4.948557, 14.722714], [9.852642, 5.021596, 14.944807], [7.409177, -0.096898, 14.944307], [8.619866, 3.666244, 16.679551], [3.521079, 3.70169, 16.679551], [6.051427, 1.134813, 16.675228], [1.012113, 1.154788, 16.747724], [8.617375, 1.175001, 16.679551], [9.853358, 4.943576, 0.008968], [7.326849, -0.094381, 0.01176], [7.340043, 2.408494, 0.008968], [2.287586, 2.424359, 0.008968], [2.276703, 4.948557, 0.010789], [1.012113, 1.154788, 1.747746], [8.610818, 1.172566, 1.812363], [8.617431, 3.672802, 1.812363], [3.523514, 3.695133, 1.812363], [6.044608, 1.138682, 1.816194], [2.282522, 2.330848, 3.556239], [2.276703, 4.948557, 3.765997], [4.78377, 2.488717, 3.554587], [7.404402, -0.08769, 3.554587], [7.246533, 2.413558, 3.556239], [8.145312, 2.112552, 12.789305], [2.583528, 3.229628, 12.789305], [9.557417, 4.138307, 12.789305], [6.525444, 0.194821, 12.78863], [1.012113, 1.154788, 13.012624], [2.276703, 4.948557, 10.98467], [4.326284, 3.43435, 11.056343], [6.322068, 1.941096, 11.056756], [8.350035, 0.369796, 11.056343], [7.81466, 3.933584, 11.056343], [6.589957, 0.148808, 9.256947], [1.012113, 1.154788, 9.25472], [8.081478, 2.161317, 9.249726], [2.534763, 3.165793, 9.249726], [9.606182, 4.202141, 9.249726], [8.348067, 0.366084, 7.450035], [2.758648, 1.405404, 7.452829], [2.276703, 4.948557, 7.513343], [4.329996, 3.432383, 7.450035], [6.321088, 1.937433, 7.452829], [2.585332, 3.219084, 5.717982], [9.555612, 4.148851, 5.717982], [6.523424, 0.187367, 5.717816], [1.012113, 1.154788, 5.493355], [8.134768, 2.110748, 5.717982], [2.202588, -0.122706, 14.944307], [7.347966, 4.874442, 14.944307], [4.805882, -0.109802, 14.71845], [4.792978, 2.493492, 14.944307], [4.878922, 4.960157, 14.944807], [3.561267, 1.135743, 16.675228], [6.050497, -1.355347, 16.675228], [3.52357, 6.192933, 16.679551], [6.070472, 3.683967, 16.747724], [6.089517, 6.233122, 16.675228], [4.790462, 2.411164, 0.01176], [4.800901, 4.959441, 0.008968], [2.284916, -0.125223, 0.01176], [7.350483, 4.95677, 0.01176], [4.805882, -0.109802, 0.007639], [6.070472, 3.683967, 1.747746], [6.096336, 6.229252, 1.816194], [3.557398, 1.128924, 1.816194], [6.054367, -1.348528, 1.816194], [3.530127, 6.195368, 1.812363], [7.357174, 4.879217, 3.554587], [4.805882, -0.109802, 3.778225], [9.858423, 5.037086, 3.556239], [4.894412, 4.954376, 3.556239], [2.207363, -0.131914, 3.554587], [3.08632, -0.414425, 12.78863], [7.639685, 5.758175, 12.78863], [4.501259, 1.60976, 12.78863], [3.995632, 5.255382, 12.789305], [6.070472, 3.683967, 13.012624], [4.805882, -0.109802, 10.98662], [6.856781, -1.625988, 11.056756], [3.79091, 6.998139, 11.056343], [5.818876, 5.426838, 11.056756], [2.754984, 1.406384, 11.056756], [4.059467, 5.206617, 9.249726], [6.070472, 3.683967, 9.25472], [3.021808, -0.368412, 9.256947], [7.593673, 5.693662, 9.256947], [4.547272, 1.674272, 9.256947], [5.819856, 5.430502, 7.452829], [7.810949, 3.935552, 7.450035], [4.805882, -0.109802, 7.525653], [6.853117, -1.625008, 7.452829], [3.792877, 7.00185, 7.450035], [7.632232, 5.760195, 5.717816], [4.508713, 1.60774, 5.717816], [4.006176, 5.257187, 5.717982], [6.070472, 3.683967, 5.493355], [3.08834, -0.406972, 5.717816]]}, "relaxed_by_dft_angstrom": {"symbols": ["Cu", "Cu", "Cu", "Cu", "Cu", "Cu", "Cu", "Cu", "Cu", "Cu", "Cu", "Cu", "Cu", "Cu", "Cu", "Cu", "Cu", "Cu", "Cu", "Cu", "Cu", "Ru", "Cu", "Cu", "Cu", "Cu", "Cu", "Cu", "Cu", "Cu", "Cu", "Cu", "Cu", "Cu", "Cu", "Cu", "Cu", "Cu", "Cu", "Cu", "Cu", "Cu", "Cu", "Cu", "Cu", "Cu", "Cu", "Cu", "Cu", "Cu", "Cu", "Cu", "Cu", "Cu", "Cu", "Cu", "Cu", "Cu", "Cu", "Cu", "Cu", "Cu", "Cu", "Cu", "Cu", "Cu", "Cu", "Cu", "Cu", "Cu", "Cu", "Cu", "Cu", "Cu", "Cu", "Cu", "Cu", "Cu", "Cu", "Cu", "Cu", "Cu", "Cu", "Cu", "Cu", "Cu", "Cu", "Cu", "Cu", "Cu", "Cu", "Cu", "Cu", "Cu", "Cu", "Cu", "Cu", "Cu", "Cu", "Cu"], "cell": [[7.587539, -2.52918, 0.0], [2.52918, 7.587539, 0.0], [0.0, 0.0, 18.470154]], "positions": [[7.264217, 2.407358, 14.945152], [2.288723, 2.348532, 14.945152], [2.276703, 4.948557, 14.720718], [9.852222, 5.019402, 14.945152], [7.40775, -0.09807, 14.945105], [8.619238, 3.665374, 16.678696], [3.521707, 3.70256, 16.678696], [6.050496, 1.135831, 16.673873], [1.012113, 1.154788, 16.747481], [8.618245, 1.174373, 16.678696], [9.851006, 4.944359, 0.006212], [7.325811, -0.093455, 0.007356], [7.33926, 2.406141, 0.006212], [2.289939, 2.423576, 0.006212], [2.276703, 4.948557, 0.010723], [1.012113, 1.154788, 1.742648], [8.611356, 1.171219, 1.806261], [8.616083, 3.672263, 1.806261], [3.524861, 3.695672, 1.806261], [6.044696, 1.141077, 1.813802], [2.281925, 2.326949, 3.557744], [2.276703, 4.948557, 3.782553], [4.781222, 2.488364, 3.55139], [7.404049, -0.085142, 3.55139], [7.242633, 2.414155, 3.557744], [8.143975, 2.114631, 12.787993], [2.581449, 3.22829, 12.787993], [9.559495, 4.139644, 12.787993], [6.526914, 0.19548, 12.788174], [1.012113, 1.154788, 13.011261], [2.276703, 4.948557, 10.983308], [4.324774, 3.436215, 11.055873], [6.318713, 1.940943, 11.056983], [8.351899, 0.371306, 11.055873], [7.81617, 3.93172, 11.055873], [6.589885, 0.153095, 9.258505], [1.012113, 1.154788, 9.258407], [8.080742, 2.159118, 9.25022], [2.536962, 3.165058, 9.25022], [9.603982, 4.202877, 9.25022], [8.347976, 0.364537, 7.453499], [2.75939, 1.399157, 7.456636], [2.276703, 4.948557, 7.515404], [4.331543, 3.432292, 7.453499], [6.314841, 1.93669, 7.456636], [2.580167, 3.211293, 5.730158], [9.560777, 4.156641, 5.730158], [6.524568, 0.19264, 5.715218], [1.012113, 1.154788, 5.495331], [8.126978, 2.115913, 5.730158], [2.204015, -0.121534, 14.945105], [7.346794, 4.875869, 14.945105], [4.805882, -0.109802, 14.719686], [4.79415, 2.492065, 14.945105], [4.876728, 4.960577, 14.945152], [3.560249, 1.134812, 16.673873], [6.051515, -1.354416, 16.673873], [3.5227, 6.193561, 16.678696], [6.070472, 3.683967, 16.747481], [6.090448, 6.232104, 16.673873], [4.789535, 2.410127, 0.007356], [4.801684, 4.961793, 0.006212], [2.285953, -0.12615, 0.007356], [7.35141, 4.957808, 0.007356], [4.805882, -0.109802, 0.007209], [6.070472, 3.683967, 1.742648], [6.096249, 6.226858, 1.813802], [3.555003, 1.129011, 1.813802], [6.056761, -1.348616, 1.813802], [3.529588, 6.196716, 1.806261], [7.359722, 4.87957, 3.55139], [4.805882, -0.109802, 3.773871], [9.85902, 5.040986, 3.557744], [4.898311, 4.953779, 3.557744], [2.207716, -0.134462, 3.55139], [3.08485, -0.415084, 12.788174], [7.640344, 5.756705, 12.788174], [4.500601, 1.61123, 12.788174], [3.99697, 5.253304, 12.787993], [6.070472, 3.683967, 13.011261], [4.805882, -0.109802, 10.983876], [6.856627, -1.622633, 11.056983], [3.789045, 6.996629, 11.055873], [5.822231, 5.426992, 11.056983], [2.755137, 1.403029, 11.056983], [4.060202, 5.208817, 9.25022], [6.070472, 3.683967, 9.258407], [3.02188, -0.372699, 9.258505], [7.597959, 5.693734, 9.258505], [4.542985, 1.674201, 9.258505], [5.826103, 5.431244, 7.456636], [7.809402, 3.935643, 7.453499], [4.805882, -0.109802, 7.524921], [6.852375, -1.618761, 7.456636], [3.792968, 7.003397, 7.453499], [7.637504, 5.759051, 5.715218], [4.50344, 1.608884, 5.715218], [4.013967, 5.252022, 5.730158], [6.070472, 3.683967, 5.495331], [3.087196, -0.412244, 5.715218]]}}, {"cell": "Σ5(100) twist boundary with one Ru", "site": "in place of one Cu, 0.0 Å from site 3, with like sites only 2.49 Å apart, 12 neighbours at 2.52–2.64 Å and the next at 3.51", "energy_from_the_grain_eV": -0.166, "dft_version": "0.2.0", "k_mesh": [4, 4, 2], "energy_eV": -662375.1439171275, "stress_GPa": [[1.5801, -0.0131, 0.1332], [-0.0131, 1.5876, 0.0183], [0.1332, 0.0183, -0.0427]], "total_site_moment_bohr_magnetons": 0.0, "start_made_by": "relaxation in the learned potential PET-OMat", "start_angstrom": {"symbols": ["Cu", "Cu", "Cu", "Cu", "Cu", "Cu", "Cu", "Cu", "Cu", "Cu", "Cu", "Cu", "Cu", "Cu", "Cu", "Cu", "Cu", "Cu", "Cu", "Cu", "Cu", "Cu", "Cu", "Cu", "Cu", "Cu", "Cu", "Cu", "Cu", "Cu", "Cu", "Cu", "Cu", "Cu", "Cu", "Cu", "Cu", "Cu", "Cu", "Cu", "Cu", "Cu", "Cu", "Cu", "Cu", "Cu", "Cu", "Cu", "Cu", "Cu", "Cu", "Cu", "Cu", "Cu", "Cu", "Ru", "Cu", "Cu", "Cu", "Cu", "Cu", "Cu", "Cu", "Cu", "Cu", "Cu", "Cu", "Cu", "Cu", "Cu", "Cu", "Cu", "Cu", "Cu", "Cu", "Cu", "Cu", "Cu", "Cu", "Cu", "Cu", "Cu", "Cu", "Cu", "Cu", "Cu", "Cu", "Cu", "Cu", "Cu", "Cu", "Cu", "Cu", "Cu", "Cu", "Cu", "Cu", "Cu", "Cu", "Cu"], "cell": [[7.587539, -2.52918, 0.0], [2.52918, 7.587539, 0.0], [0.0, 0.0, 18.470154]], "positions": [[7.247952, 2.387706, 14.931972], [2.234586, 2.35468, 14.914677], [2.269246, 4.958545, 14.716465], [9.807364, 5.015913, 14.939856], [7.367754, -0.117961, 14.950402], [8.593919, 3.651701, 16.679244], [3.497409, 3.701118, 16.678181], [6.05837, 1.12273, 16.687319], [0.964599, 1.139746, 16.747066], [8.597356, 1.163714, 16.677933], [9.821352, 4.924638, 0.023703], [7.306668, -0.114794, 0.026756], [7.331218, 2.390177, 0.025352], [2.260638, 2.416254, 0.027021], [2.254926, 4.937434, 0.02116], [0.991852, 1.135456, 1.761579], [8.600165, 1.158695, 1.830857], [8.598954, 3.646476, 1.834721], [3.498927, 3.685674, 1.829037], [6.03401, 1.117798, 1.830562], [2.269614, 2.331872, 3.563204], [2.264977, 4.943431, 3.786181], [4.773771, 2.476903, 3.557533], [7.388469, -0.123713, 3.5523], [7.241046, 2.382834, 3.572411], [8.171364, 2.126891, 12.785842], [2.616555, 3.248833, 12.778064], [9.59334, 4.148471, 12.774286], [6.547583, 0.213695, 12.780191], [1.013924, 1.168015, 12.994303], [2.302457, 4.965001, 10.976604], [4.353357, 3.457463, 11.0465], [6.34977, 1.957563, 11.045875], [8.373923, 0.386207, 11.049745], [7.840277, 3.949419, 11.053437], [6.613625, 0.163658, 9.247662], [1.036321, 1.173491, 9.246125], [8.104587, 2.17793, 9.246639], [2.557616, 3.182259, 9.245812], [9.630023, 4.219738, 9.245421], [8.370783, 0.385108, 7.441822], [2.777004, 1.424096, 7.446153], [2.300697, 4.962171, 7.516495], [4.348326, 3.4536, 7.446341], [6.343252, 1.956854, 7.449895], [2.608239, 3.24365, 5.706063], [9.581748, 4.151753, 5.725287], [6.543638, 0.218903, 5.710216], [1.020071, 1.16472, 5.493674], [8.165469, 2.133542, 5.718124], [2.156175, -0.158578, 14.911166], [7.315256, 4.859613, 14.942148], [4.784861, -0.11669, 14.713901], [4.776992, 2.486899, 14.925108], [4.854218, 4.933054, 14.948763], [3.530189, 1.113476, 16.665374], [6.015982, -1.372905, 16.68842], [3.494007, 6.181843, 16.68152], [6.051056, 3.656411, 16.753361], [6.054817, 6.181696, 16.68574], [4.780908, 2.397863, 0.031865], [4.773861, 4.936786, 0.025314], [2.248351, -0.14995, 0.032744], [7.321424, 4.929107, 0.025352], [4.788132, -0.138833, 0.032649], [6.055272, 3.663012, 1.760703], [6.067116, 6.214313, 1.834049], [3.53836, 1.11718, 1.832748], [6.0273, -1.377222, 1.827649], [3.500681, 6.177384, 1.827993], [7.327803, 4.860463, 3.565091], [4.794468, -0.11497, 3.781858], [9.83219, 5.005032, 3.561078], [4.858307, 4.934722, 3.552264], [2.180872, -0.146911, 3.571398], [3.114225, -0.386699, 12.771576], [7.675829, 5.768901, 12.797212], [4.535449, 1.628515, 12.759526], [4.027241, 5.282797, 12.785276], [6.086659, 3.695686, 13.004556], [4.832921, -0.09761, 10.978814], [6.877019, -1.610308, 11.044502], [3.818027, 7.016547, 11.044955], [5.850857, 5.445846, 11.053352], [2.779302, 1.425637, 11.046277], [4.086859, 5.22478, 9.248314], [6.095522, 3.70276, 9.24851], [3.0476, -0.350251, 9.246433], [7.615867, 5.708756, 9.247041], [4.571927, 1.69219, 9.247521], [5.843407, 5.444662, 7.441483], [7.833994, 3.951566, 7.445492], [4.82966, -0.09571, 7.517385], [6.876468, -1.606675, 7.445539], [3.814931, 7.016342, 7.449557], [7.665541, 5.773052, 5.705961], [4.524399, 1.623878, 5.724246], [4.015716, 5.28048, 5.709999], [6.076944, 3.692994, 5.491904], [3.107796, -0.391424, 5.718151]]}, "relaxed_by_dft_angstrom": {"symbols": ["Cu", "Cu", "Cu", "Cu", "Cu", "Cu", "Cu", "Cu", "Cu", "Cu", "Cu", "Cu", "Cu", "Cu", "Cu", "Cu", "Cu", "Cu", "Cu", "Cu", "Cu", "Cu", "Cu", "Cu", "Cu", "Cu", "Cu", "Cu", "Cu", "Cu", "Cu", "Cu", "Cu", "Cu", "Cu", "Cu", "Cu", "Cu", "Cu", "Cu", "Cu", "Cu", "Cu", "Cu", "Cu", "Cu", "Cu", "Cu", "Cu", "Cu", "Cu", "Cu", "Cu", "Cu", "Cu", "Ru", "Cu", "Cu", "Cu", "Cu", "Cu", "Cu", "Cu", "Cu", "Cu", "Cu", "Cu", "Cu", "Cu", "Cu", "Cu", "Cu", "Cu", "Cu", "Cu", "Cu", "Cu", "Cu", "Cu", "Cu", "Cu", "Cu", "Cu", "Cu", "Cu", "Cu", "Cu", "Cu", "Cu", "Cu", "Cu", "Cu", "Cu", "Cu", "Cu", "Cu", "Cu", "Cu", "Cu", "Cu"], "cell": [[7.587539, -2.52918, 0.0], [2.52918, 7.587539, 0.0], [0.0, 0.0, 18.470154]], "positions": [[7.250011, 2.389784, 14.931751], [2.23765, 2.36176, 14.914531], [2.2671, 4.957836, 14.716534], [9.806572, 5.015568, 14.939707], [7.371644, -0.114478, 14.949021], [8.590264, 3.652587, 16.679575], [3.502912, 3.703529, 16.682779], [6.065221, 1.120991, 16.689605], [0.962789, 1.142905, 16.74567], [8.604478, 1.164463, 16.680081], [9.819385, 4.929196, 0.021513], [7.308884, -0.112562, 0.025823], [7.33062, 2.38735, 0.026449], [2.263174, 2.415726, 0.027706], [2.257033, 4.938032, 0.022624], [0.991918, 1.138171, 1.759215], [8.60091, 1.15933, 1.832416], [8.597002, 3.648338, 1.831912], [3.502841, 3.686497, 1.827368], [6.036083, 1.11726, 1.831781], [2.273575, 2.336517, 3.561459], [2.263217, 4.942425, 3.78606], [4.775796, 2.473553, 3.556734], [7.388217, -0.121543, 3.553649], [7.244334, 2.386777, 3.571264], [8.172042, 2.128537, 12.782837], [2.615819, 3.246507, 12.772553], [9.596032, 4.150501, 12.772124], [6.551105, 0.211647, 12.777626], [1.017394, 1.169764, 12.994381], [2.302499, 4.964342, 10.971469], [4.353114, 3.457178, 11.045573], [6.346783, 1.957865, 11.049157], [8.376683, 0.385017, 11.046829], [7.841463, 3.947754, 11.05095], [6.613195, 0.167277, 9.250276], [1.036376, 1.172866, 9.244583], [8.10226, 2.174746, 9.2492], [2.560017, 3.179579, 9.244067], [9.627302, 4.22134, 9.246637], [8.370199, 0.385392, 7.443273], [2.777991, 1.420837, 7.448146], [2.298283, 4.96167, 7.52076], [4.346385, 3.456946, 7.445978], [6.339995, 1.956876, 7.449893], [2.603553, 3.239999, 5.70965], [9.580243, 4.154306, 5.72618], [6.540961, 0.218474, 5.710686], [1.02037, 1.165663, 5.492859], [8.161509, 2.13302, 5.718861], [2.155596, -0.158376, 14.909542], [7.310488, 4.864179, 14.940539], [4.789588, -0.121311, 14.708642], [4.780661, 2.484033, 14.924758], [4.846536, 4.930712, 14.949138], [3.531909, 1.109172, 16.670551], [6.010835, -1.369081, 16.686477], [3.491256, 6.187037, 16.683878], [6.049408, 3.651899, 16.754378], [6.048619, 6.174824, 16.686861], [4.783287, 2.397094, 0.037447], [4.774904, 4.938216, 0.027267], [2.245368, -0.153764, 0.037992], [7.320595, 4.929954, 0.02417], [4.790682, -0.142722, 0.035612], [6.05862, 3.664432, 1.763103], [6.068472, 6.21178, 1.834143], [3.537965, 1.117308, 1.827579], [6.033285, -1.379046, 1.8289], [3.497184, 6.177983, 1.832162], [7.33146, 4.865427, 3.567338], [4.79273, -0.115357, 3.780661], [9.836785, 5.003289, 3.561571], [4.8575, 4.93627, 3.552736], [2.187986, -0.141012, 3.567354], [3.113407, -0.389211, 12.772519], [7.677973, 5.766317, 12.790437], [4.533376, 1.623856, 12.762633], [4.025627, 5.282034, 12.782653], [6.084281, 3.695634, 13.002289], [4.831575, -0.098022, 10.975666], [6.878336, -1.608204, 11.039329], [3.817684, 7.018236, 11.045522], [5.852103, 5.445366, 11.052006], [2.782875, 1.422247, 11.041174], [4.086681, 5.226901, 9.250969], [6.095142, 3.702516, 9.249344], [3.045653, -0.354124, 9.246078], [7.616562, 5.706887, 9.244798], [4.571742, 1.693669, 9.246378], [5.841092, 5.444073, 7.441643], [7.834972, 3.948588, 7.446961], [4.827503, -0.095855, 7.520395], [6.875367, -1.602582, 7.447119], [3.810876, 7.014934, 7.450557], [7.661202, 5.771431, 5.711605], [4.522553, 1.624759, 5.724829], [4.011273, 5.278256, 5.709841], [6.076458, 3.693999, 5.492129], [3.102614, -0.393191, 5.718461]]}}, {"cell": "Σ5(100) twist boundary with one Ru", "site": "in place of one Cu, 0.0 Å from site 4, 12 neighbours at 2.54–2.57 Å and the next at 3.48", "energy_from_the_grain_eV": -0.117, "dft_version": "0.2.0", "k_mesh": [4, 4, 2], "energy_eV": -662375.0929035938, "stress_GPa": [[1.5861, -0.0, -0.0], [-0.0, 1.5861, -0.0], [-0.0, -0.0, -0.1589]], "total_site_moment_bohr_magnetons": 0.0, "start_made_by": "relaxation in the learned potential PET-OMat", "start_angstrom": {"symbols": ["Cu", "Cu", "Cu", "Cu", "Cu", "Cu", "Cu", "Cu", "Cu", "Cu", "Cu", "Cu", "Cu", "Cu", "Cu", "Cu", "Cu", "Cu", "Cu", "Cu", "Cu", "Cu", "Cu", "Cu", "Cu", "Cu", "Cu", "Cu", "Cu", "Cu", "Cu", "Cu", "Cu", "Cu", "Cu", "Cu", "Cu", "Cu", "Cu", "Cu", "Cu", "Cu", "Cu", "Cu", "Cu", "Cu", "Cu", "Cu", "Cu", "Cu", "Cu", "Cu", "Cu", "Cu", "Cu", "Cu", "Cu", "Cu", "Cu", "Cu", "Cu", "Cu", "Cu", "Cu", "Cu", "Cu", "Cu", "Cu", "Cu", "Cu", "Cu", "Cu", "Cu", "Cu", "Cu", "Cu", "Cu", "Cu", "Cu", "Cu", "Cu", "Cu", "Cu", "Cu", "Cu", "Cu", "Cu", "Cu", "Cu", "Cu", "Cu", "Cu", "Ru", "Cu", "Cu", "Cu", "Cu", "Cu", "Cu", "Cu"], "cell": [[7.587539, -2.52918, 0.0], [2.52918, 7.587539, 0.0], [0.0, 0.0, 18.470154]], "positions": [[7.260129, 2.409254, 14.95113], [2.286826, 2.344444, 14.95113], [2.276703, 4.948557, 14.730594], [9.854119, 5.02349, 14.95113], [7.407525, -0.095843, 14.948716], [8.618849, 3.666081, 16.679886], [3.522095, 3.701854, 16.679886], [6.051043, 1.13556, 16.680352], [1.012113, 1.154788, 16.75219], [8.617538, 1.173985, 16.679886], [9.851083, 4.940466, 0.011104], [7.326336, -0.097058, 0.010757], [7.343153, 2.406218, 0.011104], [2.289862, 2.427469, 0.011104], [2.276703, 4.948557, 0.005781], [1.012113, 1.154788, 1.735959], [8.622905, 1.175491, 1.809896], [8.620356, 3.660714, 1.809896], [3.520589, 3.70722, 1.809896], [6.055202, 1.133996, 1.813378], [2.300133, 2.350086, 3.550079], [2.276703, 4.948557, 3.771573], [4.801859, 2.505984, 3.530897], [7.421669, -0.105779, 3.530897], [7.265771, 2.395947, 3.550079], [8.146729, 2.110803, 12.801444], [2.585277, 3.231045, 12.801444], [9.555667, 4.13689, 12.801444], [6.522991, 0.199104, 12.795164], [1.012113, 1.154788, 13.023935], [2.276703, 4.948557, 10.995995], [4.32242, 3.436737, 11.069071], [6.322026, 1.947443, 11.070944], [8.352422, 0.37366, 11.069071], [7.818525, 3.931197, 11.069071], [6.608802, 0.155643, 9.278135], [1.012113, 1.154788, 9.25859], [8.081925, 2.173758, 9.258768], [2.522322, 3.166241, 9.258768], [9.618623, 4.201694, 9.258768], [8.339134, 0.381306, 7.447522], [2.733856, 1.407619, 7.442822], [2.276703, 4.948557, 7.524884], [4.314774, 3.42345, 7.447522], [6.323304, 1.962224, 7.442822], [2.551076, 3.230877, 5.7148], [9.589869, 4.137057, 5.7148], [6.538043, 0.226069, 5.676443], [1.012113, 1.154788, 5.478794], [8.146562, 2.145004, 5.7148], [2.20424, -0.123761, 14.948716], [7.349021, 4.876095, 14.948716], [4.805882, -0.109802, 14.726875], [4.791924, 2.49184, 14.948716], [4.880816, 4.95868, 14.95113], [3.56052, 1.135358, 16.680352], [6.051245, -1.354963, 16.680352], [3.523406, 6.19395, 16.679886], [6.070472, 3.683967, 16.75219], [6.089902, 6.232374, 16.680352], [4.793138, 2.410651, 0.010757], [4.797791, 4.961716, 0.011104], [2.285429, -0.122546, 0.010757], [7.347806, 4.957283, 0.010757], [4.805882, -0.109802, 0.012743], [6.070472, 3.683967, 1.735959], [6.085743, 6.233938, 1.813378], [3.562084, 1.139517, 1.813378], [6.049681, -1.359122, 1.813378], [3.51804, 6.192443, 1.809896], [7.339086, 4.86195, 3.530897], [4.805882, -0.109802, 3.749522], [9.840811, 5.017848, 3.550079], [4.875174, 4.971988, 3.550079], [2.190096, -0.113826, 3.530897], [3.088774, -0.418709, 12.795164], [7.643969, 5.760628, 12.795164], [4.496976, 1.607306, 12.795164], [3.994215, 5.257132, 12.801444], [6.070472, 3.683967, 13.023935], [4.805882, -0.109802, 10.991723], [6.863127, -1.625946, 11.070944], [3.788523, 6.994274, 11.069071], [5.818919, 5.420492, 11.070944], [2.748637, 1.406341, 11.070944], [4.059019, 5.194176, 9.258768], [6.070472, 3.683967, 9.25859], [3.002962, -0.375248, 9.278135], [7.600508, 5.674817, 9.278135], [4.540437, 1.693118, 9.278135], [5.817641, 5.40571, 7.442822], [7.826171, 3.944485, 7.447522], [4.805882, -0.109802, 7.514087], [6.877909, -1.627224, 7.442822], [3.80181, 6.986628, 7.447522], [7.670934, 5.745576, 5.676443], [4.470011, 1.622358, 5.676443], [3.994383, 5.22293, 5.7148], [6.070472, 3.683967, 5.478794], [3.073722, -0.445674, 5.676443]]}, "relaxed_by_dft_angstrom": {"symbols": ["Cu", "Cu", "Cu", "Cu", "Cu", "Cu", "Cu", "Cu", "Cu", "Cu", "Cu", "Cu", "Cu", "Cu", "Cu", "Cu", "Cu", "Cu", "Cu", "Cu", "Cu", "Cu", "Cu", "Cu", "Cu", "Cu", "Cu", "Cu", "Cu", "Cu", "Cu", "Cu", "Cu", "Cu", "Cu", "Cu", "Cu", "Cu", "Cu", "Cu", "Cu", "Cu", "Cu", "Cu", "Cu", "Cu", "Cu", "Cu", "Cu", "Cu", "Cu", "Cu", "Cu", "Cu", "Cu", "Cu", "Cu", "Cu", "Cu", "Cu", "Cu", "Cu", "Cu", "Cu", "Cu", "Cu", "Cu", "Cu", "Cu", "Cu", "Cu", "Cu", "Cu", "Cu", "Cu", "Cu", "Cu", "Cu", "Cu", "Cu", "Cu", "Cu", "Cu", "Cu", "Cu", "Cu", "Cu", "Cu", "Cu", "Cu", "Cu", "Cu", "Ru", "Cu", "Cu", "Cu", "Cu", "Cu", "Cu", "Cu"], "cell": [[7.587539, -2.52918, 0.0], [2.52918, 7.587539, 0.0], [0.0, 0.0, 18.470154]], "positions": [[7.260129, 2.409254, 14.95113], [2.286826, 2.344444, 14.95113], [2.276703, 4.948557, 14.730594], [9.854119, 5.02349, 14.95113], [7.407525, -0.095844, 14.948716], [8.618849, 3.666081, 16.679886], [3.522095, 3.701854, 16.679886], [6.051043, 1.13556, 16.680352], [1.012113, 1.154788, 16.75219], [8.617538, 1.173985, 16.679886], [9.851083, 4.940466, 0.011104], [7.326336, -0.097058, 0.010757], [7.343153, 2.406218, 0.011104], [2.289862, 2.427469, 0.011104], [2.276703, 4.948557, 0.005781], [1.012113, 1.154788, 1.735959], [8.622905, 1.175491, 1.809896], [8.620356, 3.660714, 1.809896], [3.520589, 3.70722, 1.809896], [6.055202, 1.133996, 1.813378], [2.300133, 2.350086, 3.550079], [2.276703, 4.948557, 3.771573], [4.801859, 2.505984, 3.530897], [7.421669, -0.105779, 3.530897], [7.265771, 2.395947, 3.550079], [8.146729, 2.110803, 12.801444], [2.585277, 3.231045, 12.801444], [9.555667, 4.13689, 12.801444], [6.522991, 0.199104, 12.795164], [1.012113, 1.154788, 13.023935], [2.276703, 4.948557, 10.995995], [4.32242, 3.436737, 11.069071], [6.322026, 1.947443, 11.070944], [8.352422, 0.37366, 11.069071], [7.818525, 3.931197, 11.069071], [6.608802, 0.155643, 9.278135], [1.012113, 1.154788, 9.25859], [8.081925, 2.173758, 9.258768], [2.522322, 3.166241, 9.258768], [9.618623, 4.201694, 9.258768], [8.339134, 0.381306, 7.447522], [2.733856, 1.407619, 7.442822], [2.276703, 4.948557, 7.524884], [4.314774, 3.42345, 7.447522], [6.323304, 1.962224, 7.442822], [2.551076, 3.230877, 5.7148], [9.589869, 4.137057, 5.7148], [6.538043, 0.226069, 5.676443], [1.012113, 1.154788, 5.478794], [8.146562, 2.145004, 5.7148], [2.20424, -0.123761, 14.948716], [7.349021, 4.876094, 14.948716], [4.805882, -0.109802, 14.726875], [4.791924, 2.49184, 14.948716], [4.880816, 4.95868, 14.95113], [3.56052, 1.135358, 16.680352], [6.051245, -1.354963, 16.680352], [3.523406, 6.19395, 16.679886], [6.070472, 3.683967, 16.75219], [6.089902, 6.232374, 16.680352], [4.793138, 2.410651, 0.010757], [4.797791, 4.961716, 0.011104], [2.285429, -0.122546, 0.010757], [7.347806, 4.957283, 0.010757], [4.805882, -0.109802, 0.012743], [6.070472, 3.683967, 1.735959], [6.085743, 6.233938, 1.813378], [3.562084, 1.139517, 1.813378], [6.049681, -1.359122, 1.813378], [3.51804, 6.192443, 1.809896], [7.339086, 4.86195, 3.530897], [4.805882, -0.109802, 3.749522], [9.840811, 5.017848, 3.550079], [4.875174, 4.971988, 3.550079], [2.190096, -0.113826, 3.530897], [3.088774, -0.418709, 12.795164], [7.643969, 5.760628, 12.795164], [4.496976, 1.607306, 12.795164], [3.994215, 5.257132, 12.801444], [6.070472, 3.683967, 13.023935], [4.805882, -0.109802, 10.991723], [6.863127, -1.625946, 11.070944], [3.788523, 6.994274, 11.069071], [5.818919, 5.420492, 11.070944], [2.748637, 1.406341, 11.070944], [4.059019, 5.194176, 9.258768], [6.070472, 3.683967, 9.25859], [3.002962, -0.375248, 9.278135], [7.600508, 5.674817, 9.278135], [4.540437, 1.693118, 9.278135], [5.817641, 5.40571, 7.442822], [7.826171, 3.944485, 7.447522], [4.805882, -0.109802, 7.514087], [6.877909, -1.627224, 7.442822], [3.80181, 6.986628, 7.447522], [7.670934, 5.745576, 5.676443], [4.470011, 1.622358, 5.676443], [3.994383, 5.22293, 5.7148], [6.070472, 3.683967, 5.478794], [3.073722, -0.445674, 5.676443]]}}], "run_times": ["r²SCAN equation of state in the DFT code (1 atoms): 16 s on 16 vCPUs (Intel Xeon).", "vibrations with the learned potential PET-OMat (108 atoms): 66 s on 16 vCPUs (Intel Xeon).", "search for sites, and vibrations, with the learned potential PET-OMat, 4 runs (88 to 108 atoms): 82 to 202 s each on 16 vCPUs (AMD EPYC, Intel Xeon).", "r²SCAN relaxation, 7 runs (88 to 108 atoms): 35 to 713 s each on 16 vCPUs (AMD EPYC).", "search for the boundary's structure with the learned potential PET-OMat, 3 runs (88 to 100 atoms): 44 to 54 s each on 16 vCPUs (Intel Xeon).", "r²SCAN relaxation, 7 runs (88 to 100 atoms): 813 to 6,398 s each on 60 vCPUs (AMD EPYC, Intel Xeon)."]}